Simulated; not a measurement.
{"material": "N in Al at 700 K", "family": "solutes at the grain boundaries of a chip's metals", "design": {"metal": "Al", "solute": "N", "kelvin": 700}, "subject": "A solute's segregation to high-angle grain boundaries of a metal", "method": "The DFT code: r²SCAN with PAW at 420 eV and Gaussian smearing of 0.2 eV, extrapolated to none, with spin where the host is Ni, and a starting spin on solutes that may keep one. One solute lies in a cube of 108 atoms, or at one of three high-angle boundaries in a periodic bicrystal of 88 to 100. The learned potential PET-OMat (or PET-MAD, for O and F in Ni) picks up to four sites at each, and DFT relaxes them. The boundaries' widths, the harmonic vibrations and the thermal expansion come from such a potential. White and Coghlan's isotherm combines the sites. Each energy is corrected, from DFT's stress, for the strain that the cell would release if the grain could swell or the boundary widen. The boundary's stiffness is the potential's.", "check_against_measurements": {"summary": "Fourteen pairs, eleven in Cu or Ni and one each in Al, Pt and Nb, were compared with tracer diffusion, Auger spectra, microanalysis and boundary energies (among them Divinski and co-workers' on Ag, Bi, Ge and Ni in Cu), whose methods can differ by 0.3 eV, and by 0.9 for Fe in Cu. The change between two solutes, which was tested only in Cu and Ni, was 0.28 eV off, against 0.46 for predicting no change (in Cu alone, 0.27 against 0.34), with 17 of 18 large changes in the right direction, and our values were on average 0.2 eV too strong, and up to 0.5, or 0.7 for Co in Nb, a metal that isn't offered because one of our boundaries in it is unsound. The measured values were about 0.6 of ours, so the error grows with the strength, and none stronger than −1.1 eV was checked outside Fe. In Fe, which isn't offered, ten pairs did worse than predicting no change (0.55 against 0.35). Six more pairs, whose measurements are probably only bounds, came out 0.2 to 0.7 eV stronger than those, and nothing checks a solute in Ag, the deepest site or the added volume. The clean boundaries' energies, which the reports print, failed a check against hot metals (0.92 J/m² in Cu, against 0.63).", "properties": {"free energy of segregation to the boundaries": {"bar": "missed, with an error in a change of 0.28 eV on the fourteen pairs that we picked after seeing the measurements and before calculating, which is just at the bar and beats the 0.46 of predicting no change, and of 0.47 eV, with 12 of 18 large changes in the right direction, under the rules as first written, where predicting no change gives 0.39", "least_change_taken_as_resolved": "0.55 eV"}}, "failed": {"a clean boundary's energy": "an error in a change of 0.60 in the logarithm, against a bar of 0.30 and 0.50 for predicting no change"}}, "limits": "Three ordered boundaries stand for a polycrystal's. The sites fill independently, so solutes neither attract nor repel one another, beyond their own images 7 to 10 Å away. Whether the solute would dissolve or precipitate isn't tested. A site is set aside if the boundary rebuilds around it and stays so without the solute. In the small cell one grain can slide about 1 Å towards a solute. Such sites are kept, and their number is rough. A solute with no preference comes out near −0.05 eV, since the sites that are counted can make several monolayers. A solute with spin starts from one state in each cell, and no lower one is sought. In test cells of non-magnetic metals, of which only Cu's had a grain boundary, other starts lowered none by more than 0.13 eV, except Co in Au (0.7 eV).", "values": [{"property": "volume that one dissolved atom adds", "value": 11.774, "unit": "Å³"}, {"property": "free energy of segregation to the boundaries", "value": -0.361, "unit": "eV"}, {"property": "segregation energy at the deepest site that was calculated", "value": -0.433, "unit": "eV"}], "free_energy_of_segregation_eV_by_kelvin": {"400": -0.354, "500": -0.355, "600": -0.357, "700": -0.361, "800": -0.366, "900": -0.372}, "report": "Al is fcc here, with a = 3.993 Å and a bulk modulus of 92 GPa.\nIn the grain, N (interstitial, 4 neighbours at 1.85 Å and the next at 3.35) changes the volume by +11.77 Å³, or +74% of one Al atom's. The learned potential PET-OMat relaxed that cell, and r²SCAN relaxed it further.\nThe energy to move one N from the grain to each site, without vibrations, so that a negative one attracts it. The learned potential PET-OMat picked and first relaxed these sites, and r²SCAN in the DFT code relaxed them further wherever its forces asked for that. A site's number names a place in that clean boundary, and is the same for every solute in this metal. Its count can take in other sites that are nearly alike.\n  Σ5(210) tilt, clean 0.66 J/m² at 0 K:\n    -0.37 eV, counted as 5.6 sites/nm² (interstitial, 4 neighbours at 1.87–1.90 Å and the next at 3.30)\n    -0.21 eV, counted as 5.6 sites/nm² (interstitial, 5 neighbours at 1.93–2.06 Å and the next at 3.43)\n    +0.16 eV, counted as 11.2 sites/nm² (in place of one Al, 1.3 Å from site 1, with like sites only 2.54 Å apart, 4 neighbours at 1.85–1.90 Å and the next at 3.27)\n  Σ9(221) tilt, clean 0.61 J/m² at 0 K:\n    -0.43 eV, counted as 4.2 sites/nm² (interstitial, with like sites only 2.81 Å apart, 4 neighbours at 1.89–1.94 Å and the next at 3.18)\n    -0.36 eV, counted as 4.2 sites/nm² (interstitial, with the grains slid, 4 neighbours at 1.88–1.89 Å and the next at 3.35)\n    -0.36 eV, counted as 4.2 sites/nm² (interstitial, with like sites only 2.81 Å apart, 4 neighbours at 1.88–1.94 Å and the next at 3.20)\n    Sites set aside, since the metal stayed rebuilt in the potential once the solute was gone: 3.\n  Σ5(100) twist, clean 0.49 J/m² at 0 K:\n    -0.27 eV, counted as 10.0 sites/nm² (interstitial, with like sites only 2.70 Å apart, 4 neighbours at 1.87 Å and the next at 3.31)\n    -0.23 eV, counted as 10.0 sites/nm² (interstitial, 4 neighbours at 1.84–1.86 Å and the next at 3.36)\n    -0.19 eV, counted as 20.1 sites/nm² (interstitial, with like sites only 2.08 Å apart, 4 neighbours at 1.84–1.87 Å and the next at 3.30)\n    +0.21 eV, counted as 10.0 sites/nm² (in place of one Al, 1.6 Å from site 1, with like sites only 2.62 Å apart, 4 neighbours at 1.86–1.89 Å and the next at 3.24)\n    Sites set aside, since the metal stayed rebuilt in the potential once the solute was gone: 1.\nTo the three boundaries together, at 700 K and a quarter of a monolayer, the free energy of segregation is -0.36 eV. It would be -0.28 without the vibrations and thermal expansion, which are the learned potential's, on the structures that it relaxed.\nThe isotherm gives every solute a lone atom's energy, even on neighbouring sites. If only every second one could fill where like sites are marked as close, and no site but those listed, the free energy would be -0.31 eV.", "cells": [{"cell": "clean grain", "dft_version": "0.2.0", "k_mesh": [8, 8, 8], "energy_eV": -58364.29508489518, "stress_GPa": [[-0.036, 0.0, -0.0], [0.0, -0.036, 0.0], [-0.0, 0.0, -0.036]], "total_site_moment_bohr_magnetons": 0.0, "start_made_by": "the ideal lattice", "start_angstrom": {"symbols": ["Al", "Al", "Al", "Al", "Al", "Al", "Al", "Al", "Al", "Al", "Al", "Al", "Al", "Al", "Al", "Al", "Al", "Al", "Al", "Al", "Al", "Al", "Al", "Al", "Al", "Al", "Al", "Al", "Al", "Al", "Al", "Al", "Al", "Al", "Al", "Al", "Al", "Al", "Al", "Al", "Al", "Al", "Al", "Al", "Al", "Al", "Al", "Al", "Al", "Al", "Al", "Al", "Al", "Al", "Al", "Al", "Al", "Al", "Al", "Al", "Al", "Al", "Al", "Al", "Al", "Al", "Al", "Al", "Al", "Al", "Al", "Al", "Al", "Al", "Al", "Al", "Al", "Al", "Al", "Al", "Al", "Al", "Al", "Al", "Al", "Al", "Al", "Al", "Al", "Al", "Al", "Al", "Al", "Al", "Al", "Al", "Al", "Al", "Al", "Al", "Al", "Al", "Al", "Al", "Al", "Al", "Al", "Al"], "cell": [[11.9796, 0.0, 0.0], [0.0, 11.9796, 0.0], [0.0, 0.0, 11.9796]], "positions": [[0.0, 0.0, 0.0], [0.0, 1.9966, 1.9966], [1.9966, 0.0, 1.9966], [1.9966, 1.9966, 0.0], [0.0, 0.0, 3.9932], [0.0, 1.9966, 5.9898], [1.9966, 0.0, 5.9898], [1.9966, 1.9966, 3.9932], [0.0, 0.0, 7.9864], [0.0, 1.9966, 9.983], [1.9966, 0.0, 9.983], [1.9966, 1.9966, 7.9864], [0.0, 3.9932, 0.0], [0.0, 5.9898, 1.9966], [1.9966, 3.9932, 1.9966], [1.9966, 5.9898, 0.0], [0.0, 3.9932, 3.9932], [0.0, 5.9898, 5.9898], [1.9966, 3.9932, 5.9898], [1.9966, 5.9898, 3.9932], [0.0, 3.9932, 7.9864], [0.0, 5.9898, 9.983], [1.9966, 3.9932, 9.983], [1.9966, 5.9898, 7.9864], [0.0, 7.9864, 0.0], [0.0, 9.983, 1.9966], [1.9966, 7.9864, 1.9966], [1.9966, 9.983, 0.0], [0.0, 7.9864, 3.9932], [0.0, 9.983, 5.9898], [1.9966, 7.9864, 5.9898], [1.9966, 9.983, 3.9932], [0.0, 7.9864, 7.9864], [0.0, 9.983, 9.983], [1.9966, 7.9864, 9.983], [1.9966, 9.983, 7.9864], [3.9932, 0.0, 0.0], [3.9932, 1.9966, 1.9966], [5.9898, 0.0, 1.9966], [5.9898, 1.9966, 0.0], [3.9932, 0.0, 3.9932], [3.9932, 1.9966, 5.9898], [5.9898, 0.0, 5.9898], [5.9898, 1.9966, 3.9932], [3.9932, 0.0, 7.9864], [3.9932, 1.9966, 9.983], [5.9898, 0.0, 9.983], [5.9898, 1.9966, 7.9864], [3.9932, 3.9932, 0.0], [3.9932, 5.9898, 1.9966], [5.9898, 3.9932, 1.9966], [5.9898, 5.9898, 0.0], [3.9932, 3.9932, 3.9932], [3.9932, 5.9898, 5.9898], [5.9898, 3.9932, 5.9898], [5.9898, 5.9898, 3.9932], [3.9932, 3.9932, 7.9864], [3.9932, 5.9898, 9.983], [5.9898, 3.9932, 9.983], [5.9898, 5.9898, 7.9864], [3.9932, 7.9864, 0.0], [3.9932, 9.983, 1.9966], [5.9898, 7.9864, 1.9966], [5.9898, 9.983, 0.0], [3.9932, 7.9864, 3.9932], [3.9932, 9.983, 5.9898], [5.9898, 7.9864, 5.9898], [5.9898, 9.983, 3.9932], [3.9932, 7.9864, 7.9864], [3.9932, 9.983, 9.983], [5.9898, 7.9864, 9.983], [5.9898, 9.983, 7.9864], [7.9864, 0.0, 0.0], [7.9864, 1.9966, 1.9966], [9.983, 0.0, 1.9966], [9.983, 1.9966, 0.0], [7.9864, 0.0, 3.9932], [7.9864, 1.9966, 5.9898], [9.983, 0.0, 5.9898], [9.983, 1.9966, 3.9932], [7.9864, 0.0, 7.9864], [7.9864, 1.9966, 9.983], [9.983, 0.0, 9.983], [9.983, 1.9966, 7.9864], [7.9864, 3.9932, 0.0], [7.9864, 5.9898, 1.9966], [9.983, 3.9932, 1.9966], [9.983, 5.9898, 0.0], [7.9864, 3.9932, 3.9932], [7.9864, 5.9898, 5.9898], [9.983, 3.9932, 5.9898], [9.983, 5.9898, 3.9932], [7.9864, 3.9932, 7.9864], [7.9864, 5.9898, 9.983], [9.983, 3.9932, 9.983], [9.983, 5.9898, 7.9864], [7.9864, 7.9864, 0.0], [7.9864, 9.983, 1.9966], [9.983, 7.9864, 1.9966], [9.983, 9.983, 0.0], [7.9864, 7.9864, 3.9932], [7.9864, 9.983, 5.9898], [9.983, 7.9864, 5.9898], [9.983, 9.983, 3.9932], [7.9864, 7.9864, 7.9864], [7.9864, 9.983, 9.983], [9.983, 7.9864, 9.983], [9.983, 9.983, 7.9864]]}, "relaxed_by_dft_angstrom": {"symbols": ["Al", "Al", "Al", "Al", "Al", "Al", "Al", "Al", "Al", "Al", "Al", "Al", "Al", "Al", "Al", "Al", "Al", "Al", "Al", "Al", "Al", "Al", "Al", "Al", "Al", "Al", "Al", "Al", "Al", "Al", "Al", "Al", "Al", "Al", "Al", "Al", "Al", "Al", "Al", "Al", "Al", "Al", "Al", "Al", "Al", "Al", "Al", "Al", "Al", "Al", "Al", "Al", "Al", "Al", "Al", "Al", "Al", "Al", "Al", "Al", "Al", "Al", "Al", "Al", "Al", "Al", "Al", "Al", "Al", "Al", "Al", "Al", "Al", "Al", "Al", "Al", "Al", "Al", "Al", "Al", "Al", "Al", "Al", "Al", "Al", "Al", "Al", "Al", "Al", "Al", "Al", "Al", "Al", "Al", "Al", "Al", "Al", "Al", "Al", "Al", "Al", "Al", "Al", "Al", "Al", "Al", "Al", "Al"], "cell": [[11.9796, 0.0, 0.0], [0.0, 11.9796, 0.0], [0.0, 0.0, 11.9796]], "positions": [[0.0, 0.0, -0.0], [0.0, 1.9966, 1.9966], [1.9966, 0.0, 1.9966], [1.9966, 1.9966, -0.0], [0.0, 0.0, 3.9932], [0.0, 1.9966, 5.9898], [1.9966, 0.0, 5.9898], [1.9966, 1.9966, 3.9932], [0.0, 0.0, 7.9864], [0.0, 1.9966, 9.983], [1.9966, 0.0, 9.983], [1.9966, 1.9966, 7.9864], [0.0, 3.9932, -0.0], [0.0, 5.9898, 1.9966], [1.9966, 3.9932, 1.9966], [1.9966, 5.9898, -0.0], [0.0, 3.9932, 3.9932], [0.0, 5.9898, 5.9898], [1.9966, 3.9932, 5.9898], [1.9966, 5.9898, 3.9932], [0.0, 3.9932, 7.9864], [0.0, 5.9898, 9.983], [1.9966, 3.9932, 9.983], [1.9966, 5.9898, 7.9864], [0.0, 7.9864, -0.0], [0.0, 9.983, 1.9966], [1.9966, 7.9864, 1.9966], [1.9966, 9.983, -0.0], [0.0, 7.9864, 3.9932], [0.0, 9.983, 5.9898], [1.9966, 7.9864, 5.9898], [1.9966, 9.983, 3.9932], [0.0, 7.9864, 7.9864], [0.0, 9.983, 9.983], [1.9966, 7.9864, 9.983], [1.9966, 9.983, 7.9864], [3.9932, 0.0, -0.0], [3.9932, 1.9966, 1.9966], [5.9898, 0.0, 1.9966], [5.9898, 1.9966, -0.0], [3.9932, 0.0, 3.9932], [3.9932, 1.9966, 5.9898], [5.9898, 0.0, 5.9898], [5.9898, 1.9966, 3.9932], [3.9932, 0.0, 7.9864], [3.9932, 1.9966, 9.983], [5.9898, 0.0, 9.983], [5.9898, 1.9966, 7.9864], [3.9932, 3.9932, -0.0], [3.9932, 5.9898, 1.9966], [5.9898, 3.9932, 1.9966], [5.9898, 5.9898, -0.0], [3.9932, 3.9932, 3.9932], [3.9932, 5.9898, 5.9898], [5.9898, 3.9932, 5.9898], [5.9898, 5.9898, 3.9932], [3.9932, 3.9932, 7.9864], [3.9932, 5.9898, 9.983], [5.9898, 3.9932, 9.983], [5.9898, 5.9898, 7.9864], [3.9932, 7.9864, -0.0], [3.9932, 9.983, 1.9966], [5.9898, 7.9864, 1.9966], [5.9898, 9.983, -0.0], [3.9932, 7.9864, 3.9932], [3.9932, 9.983, 5.9898], [5.9898, 7.9864, 5.9898], [5.9898, 9.983, 3.9932], [3.9932, 7.9864, 7.9864], [3.9932, 9.983, 9.983], [5.9898, 7.9864, 9.983], [5.9898, 9.983, 7.9864], [7.9864, 0.0, -0.0], [7.9864, 1.9966, 1.9966], [9.983, 0.0, 1.9966], [9.983, 1.9966, -0.0], [7.9864, 0.0, 3.9932], [7.9864, 1.9966, 5.9898], [9.983, 0.0, 5.9898], [9.983, 1.9966, 3.9932], [7.9864, 0.0, 7.9864], [7.9864, 1.9966, 9.983], [9.983, 0.0, 9.983], [9.983, 1.9966, 7.9864], [7.9864, 3.9932, -0.0], [7.9864, 5.9898, 1.9966], [9.983, 3.9932, 1.9966], [9.983, 5.9898, -0.0], [7.9864, 3.9932, 3.9932], [7.9864, 5.9898, 5.9898], [9.983, 3.9932, 5.9898], [9.983, 5.9898, 3.9932], [7.9864, 3.9932, 7.9864], [7.9864, 5.9898, 9.983], [9.983, 3.9932, 9.983], [9.983, 5.9898, 7.9864], [7.9864, 7.9864, -0.0], [7.9864, 9.983, 1.9966], [9.983, 7.9864, 1.9966], [9.983, 9.983, -0.0], [7.9864, 7.9864, 3.9932], [7.9864, 9.983, 5.9898], [9.983, 7.9864, 5.9898], [9.983, 9.983, 3.9932], [7.9864, 7.9864, 7.9864], [7.9864, 9.983, 9.983], [9.983, 7.9864, 9.983], [9.983, 9.983, 7.9864]]}}, {"cell": "grain with one N", "site": "interstitial, 4 neighbours at 1.85 Å and the next at 3.35", "energy_from_the_grain_eV": 0.0, "k_mesh": [8, 8, 8], "energy_eV": -58750.01723706781, "stress_GPa": [[-0.6647, 0.0, 0.0], [0.0, -0.6647, -0.0], [0.0, -0.0, -0.6647]], "total_site_moment_bohr_magnetons": 0.0, "start_made_by": "relaxation in the learned potential PET-OMat", "start_angstrom": {"symbols": ["Al", "Al", "Al", "Al", "Al", "Al", "Al", "Al", "Al", "Al", "Al", "Al", "Al", "Al", "Al", "Al", "Al", "Al", "Al", "Al", "Al", "Al", "Al", "Al", "Al", "Al", "Al", "Al", "Al", "Al", "Al", "Al", "Al", "Al", "Al", "Al", "Al", "Al", "Al", "Al", "Al", "Al", "Al", "Al", "Al", "Al", "Al", "Al", "Al", "Al", "Al", "Al", "Al", "Al", "Al", "Al", "Al", "Al", "Al", "Al", "Al", "Al", "Al", "Al", "Al", "Al", "Al", "Al", "Al", "Al", "Al", "Al", "Al", "Al", "Al", "Al", "Al", "Al", "Al", "Al", "Al", "Al", "Al", "Al", "Al", "Al", "Al", "Al", "Al", "Al", "Al", "Al", "Al", "Al", "Al", "Al", "Al", "Al", "Al", "Al", "Al", "Al", "Al", "Al", "Al", "Al", "Al", "Al", "N"], "cell": [[11.9796, 0.0, 0.0], [0.0, 11.9796, 0.0], [0.0, 0.0, 11.9796]], "positions": [[-0.075053, -0.07358, -0.070948], [-0.075053, 2.075843, 2.078475], [2.07437, -0.07358, 2.078475], [2.07437, 2.075843, -0.070948], [-0.007919, -0.006447, 4.034961], [-0.005276, 2.006066, 6.007979], [2.004594, -0.003804, 6.007979], [2.007237, 2.008709, 4.034961], [-0.005276, -0.003804, 7.979147], [-0.007919, 2.008709, 9.952165], [2.007237, -0.006447, 9.952165], [2.004594, 2.006066, 7.979147], [-0.007919, 4.032329, -0.003815], [-0.005276, 6.005347, 2.008698], [2.007237, 4.032329, 2.011341], [2.004594, 6.005347, -0.001172], [-0.003001, 4.015251, 4.017883], [-0.002336, 5.997827, 6.000459], [1.996584, 4.001624, 5.998292], [1.996584, 5.99566, 4.004256], [0.002734, 4.001624, 7.988834], [0.002734, 5.99566, 9.98287], [2.002319, 4.015251, 9.969243], [2.001654, 5.997827, 7.986667], [-0.005276, 7.976515, -0.001172], [-0.007919, 9.949533, 2.011341], [2.004594, 7.976515, 2.008698], [2.007237, 9.949533, -0.003815], [0.002734, 7.986202, 4.004256], [0.002734, 9.980238, 5.998292], [2.001654, 7.984035, 6.000459], [2.002319, 9.966611, 4.017883], [-0.002336, 7.984035, 7.986667], [-0.003001, 9.966611, 9.969243], [1.996584, 7.986202, 9.98287], [1.996584, 9.980238, 7.988834], [4.030857, -0.006447, -0.003815], [4.030857, 2.008709, 2.011341], [6.003875, -0.003804, 2.008698], [6.003875, 2.006066, -0.001172], [4.013779, -0.001529, 4.017883], [4.000152, 1.998056, 5.998292], [5.996355, -0.000864, 6.000459], [5.994188, 1.998056, 4.004256], [4.000152, 0.004206, 7.988834], [4.013779, 2.003791, 9.969243], [5.994188, 0.004206, 9.98287], [5.996355, 2.003126, 7.986667], [4.013779, 4.015251, 0.001103], [4.000152, 5.99566, 2.000688], [5.994188, 4.001624, 2.000688], [5.996355, 5.997827, 0.001768], [4.002214, 4.003686, 4.006318], [3.996214, 5.991851, 5.994483], [5.990379, 3.997686, 5.994483], [5.990379, 5.991851, 4.000318], [3.999202, 4.000674, 7.986874], [3.999202, 5.997621, 9.98382], [5.996148, 4.000674, 9.98382], [5.993202, 5.994675, 7.98982], [4.000152, 7.986202, 0.006838], [4.013779, 9.966611, 2.006423], [5.996355, 7.984035, 2.005758], [5.994188, 9.980238, 0.006838], [3.999202, 7.984241, 4.003306], [3.999202, 9.981188, 6.000253], [5.993202, 7.987188, 5.997307], [5.996148, 9.981188, 4.003306], [3.996214, 7.990011, 7.992643], [4.002214, 9.978176, 9.980808], [5.990379, 7.990011, 9.986808], [5.990379, 9.984176, 7.992643], [7.975043, -0.003804, -0.001172], [7.975043, 2.006066, 2.008698], [9.948061, -0.006447, 2.011341], [9.948061, 2.008709, -0.003815], [7.98473, 0.004206, 4.004256], [7.982563, 2.003126, 6.000459], [9.978766, 0.004206, 5.998292], [9.965139, 2.003791, 4.017883], [7.982563, -0.000864, 7.986667], [7.98473, 1.998056, 9.98287], [9.965139, -0.001529, 9.969243], [9.978766, 1.998056, 7.988834], [7.98473, 4.001624, 0.006838], [7.982563, 5.997827, 2.005758], [9.965139, 4.015251, 2.006423], [9.978766, 5.99566, 0.006838], [7.982769, 4.000674, 4.003306], [7.985715, 5.994675, 5.997307], [9.979716, 4.000674, 6.000253], [9.979716, 5.997621, 4.003306], [7.988539, 3.997686, 7.992643], [7.988539, 5.991851, 9.986808], [9.976704, 4.003686, 9.980808], [9.982704, 5.991851, 7.992643], [7.982563, 7.984035, 0.001768], [7.98473, 9.980238, 2.000688], [9.978766, 7.986202, 2.000688], [9.965139, 9.966611, 0.001103], [7.988539, 7.990011, 4.000318], [7.988539, 9.984176, 5.994483], [9.982704, 7.990011, 5.994483], [9.976704, 9.978176, 4.006318], [7.985715, 7.987188, 7.98982], [7.982769, 9.981188, 9.98382], [9.979716, 7.984241, 9.98382], [9.979716, 9.981188, 7.986874], [0.999659, 1.001131, 1.003763]]}, "relaxed_by_dft_angstrom": {"symbols": ["Al", "Al", "Al", "Al", "Al", "Al", "Al", "Al", "Al", "Al", "Al", "Al", "Al", "Al", "Al", "Al", "Al", "Al", "Al", "Al", "Al", "Al", "Al", "Al", "Al", "Al", "Al", "Al", "Al", "Al", "Al", "Al", "Al", "Al", "Al", "Al", "Al", "Al", "Al", "Al", "Al", "Al", "Al", "Al", "Al", "Al", "Al", "Al", "Al", "Al", "Al", "Al", "Al", "Al", "Al", "Al", "Al", "Al", "Al", "Al", "Al", "Al", "Al", "Al", "Al", "Al", "Al", "Al", "Al", "Al", "Al", "Al", "Al", "Al", "Al", "Al", "Al", "Al", "Al", "Al", "Al", "Al", "Al", "Al", "Al", "Al", "Al", "Al", "Al", "Al", "Al", "Al", "Al", "Al", "Al", "Al", "Al", "Al", "Al", "Al", "Al", "Al", "Al", "Al", "Al", "Al", "Al", "Al", "N"], "cell": [[11.9796, 0.0, 0.0], [0.0, 11.9796, 0.0], [0.0, 0.0, 11.9796]], "positions": [[-0.067639, -0.066166, -0.063534], [-0.067639, 2.068429, 2.071061], [2.066956, -0.066166, 2.071061], [2.066956, 2.068429, -0.063534], [-0.007864, -0.006391, 4.038828], [-0.004873, 2.005663, 6.009303], [2.004191, -0.003401, 6.009303], [2.007181, 2.008654, 4.038828], [-0.004873, -0.003401, 7.977824], [-0.007864, 2.008654, 9.948298], [2.007181, -0.006391, 9.948298], [2.004191, 2.005663, 7.977824], [-0.007864, 4.036196, -0.003759], [-0.004873, 6.006671, 2.008295], [2.007181, 4.036196, 2.011286], [2.004191, 6.006671, -0.000769], [0.000173, 4.01184, 4.014472], [-0.001345, 5.996439, 5.999071], [1.998748, 4.002107, 6.0001], [1.998748, 5.997468, 4.004739], [0.00057, 4.002107, 7.987026], [0.00057, 5.997468, 9.982387], [1.999145, 4.01184, 9.972654], [2.000662, 5.996439, 7.988055], [-0.004873, 7.975192, -0.000769], [-0.007864, 9.945666, 2.011286], [2.004191, 7.975192, 2.008295], [2.007181, 9.945666, -0.003759], [0.00057, 7.984394, 4.004739], [0.00057, 9.979755, 6.0001], [2.000662, 7.985423, 5.999071], [1.999145, 9.970022, 4.014472], [-0.001345, 7.985423, 7.988055], [0.000173, 9.970022, 9.972654], [1.998748, 7.984394, 9.982387], [1.998748, 9.979755, 7.987026], [4.034724, -0.006391, -0.003759], [4.034724, 2.008654, 2.011286], [6.005198, -0.003401, 2.008295], [6.005198, 2.005663, -0.000769], [4.010368, 0.001645, 4.014472], [4.000635, 2.00022, 6.0001], [5.994967, 0.000128, 5.999071], [5.995996, 2.00022, 4.004739], [4.000635, 0.002042, 7.987026], [4.010368, 2.000617, 9.972654], [5.995996, 0.002042, 9.982387], [5.994967, 2.002134, 7.988055], [4.010368, 4.01184, 0.004277], [4.000635, 5.997468, 2.002852], [5.995996, 4.002107, 2.002852], [5.994967, 5.996439, 0.00276], [4.000811, 4.002283, 4.004915], [3.995446, 5.993051, 5.995683], [5.991579, 3.996919, 5.995683], [5.991579, 5.993051, 3.999551], [4.001452, 4.002924, 7.988457], [4.001452, 5.996037, 9.98157], [5.994565, 4.002924, 9.98157], [5.993328, 5.9948, 7.989694], [4.000635, 7.984394, 0.004674], [4.010368, 9.970022, 2.003249], [5.994967, 7.985423, 2.004767], [5.995996, 9.979755, 0.004674], [4.001452, 7.985825, 4.005556], [4.001452, 9.978938, 5.998669], [5.993328, 7.987062, 5.997432], [5.994565, 9.978938, 4.005556], [3.995446, 7.988811, 7.991443], [4.000811, 9.979579, 9.982211], [5.991579, 7.988811, 9.987576], [5.991579, 9.984944, 7.991443], [7.973719, -0.003401, -0.000769], [7.973719, 2.005663, 2.008295], [9.944194, -0.006391, 2.011286], [9.944194, 2.008654, -0.003759], [7.982922, 0.002042, 4.004739], [7.983951, 2.002134, 5.999071], [9.978283, 0.002042, 6.0001], [9.96855, 2.000617, 4.014472], [7.983951, 0.000128, 7.988055], [7.982922, 2.00022, 9.982387], [9.96855, 0.001645, 9.972654], [9.978283, 2.00022, 7.987026], [7.982922, 4.002107, 0.004674], [7.983951, 5.996439, 2.004767], [9.96855, 4.01184, 2.003249], [9.978283, 5.997468, 0.004674], [7.984353, 4.002924, 4.005556], [7.98559, 5.9948, 5.997432], [9.977466, 4.002924, 5.998669], [9.977466, 5.996037, 4.005556], [7.987339, 3.996919, 7.991443], [7.987339, 5.993051, 9.987576], [9.978107, 4.002283, 9.982211], [9.983471, 5.993051, 7.991443], [7.983951, 7.985423, 0.00276], [7.982922, 9.979755, 2.002852], [9.978283, 7.984394, 2.002852], [9.96855, 9.970022, 0.004277], [7.987339, 7.988811, 3.999551], [7.987339, 9.984944, 5.995683], [9.983471, 7.988811, 5.995683], [9.978107, 9.979579, 4.004915], [7.98559, 7.987062, 7.989694], [7.984353, 9.978938, 9.98157], [9.977466, 7.985825, 9.98157], [9.977466, 9.978938, 7.988457], [0.999659, 1.001131, 1.003763]]}}, {"cell": "clean Σ5(210) tilt boundary", "dft_version": "0.2.0", "k_mesh": [6, 6, 3], "energy_eV": -47550.19484533505, "stress_GPa": [[1.1474, -0.0081, -0.0305], [-0.0081, 1.0438, -0.0202], [-0.0305, -0.0202, -0.1638]], "total_site_moment_bohr_magnetons": 0.0, "start_made_by": "relaxation in the learned potential PET-OMat", "start_angstrom": {"symbols": ["Al", "Al", "Al", "Al", "Al", "Al", "Al", "Al", "Al", "Al", "Al", "Al", "Al", "Al", "Al", "Al", "Al", "Al", "Al", "Al", "Al", "Al", "Al", "Al", "Al", "Al", "Al", "Al", "Al", "Al", "Al", "Al", "Al", "Al", "Al", "Al", "Al", "Al", "Al", "Al", "Al", "Al", "Al", "Al", "Al", "Al", "Al", "Al", "Al", "Al", "Al", "Al", "Al", "Al", "Al", "Al", "Al", "Al", "Al", "Al", "Al", "Al", "Al", "Al", "Al", "Al", "Al", "Al", "Al", "Al", "Al", "Al", "Al", "Al", "Al", "Al", "Al", "Al", "Al", "Al", "Al", "Al", "Al", "Al", "Al", "Al", "Al", "Al"], "cell": [[7.9864, 0.0, 0.0], [0.0, 8.929067, 0.0], [1.963323, -0.967316, 20.647925]], "positions": [[3.969121, 7.983656, 16.327994], [3.970422, 5.319845, 17.03033], [1.972177, 7.093885, 17.963649], [1.97211, 4.444408, 18.904418], [3.968736, 6.201106, 19.753597], [9.958331, -0.945847, 20.659217], [2.005004, 1.803582, 0.916911], [4.00163, 3.560279, 1.76609], [4.001562, 0.910802, 2.706859], [2.003317, 2.684842, 3.640178], [2.004619, 0.021032, 4.342514], [1.979569, 6.159783, 15.052795], [3.98274, 8.010216, 13.777139], [1.985715, 0.882248, 13.066823], [1.986866, 7.1207, 12.142896], [3.984285, 0.014464, 11.191094], [7.97837, 6.23461, 10.335254], [1.989455, 7.990224, 9.479414], [3.986874, 0.883988, 8.527612], [3.988024, 7.122439, 7.603685], [1.990999, -0.005528, 6.893369], [3.99417, 1.844905, 5.617713], [5.965721, 3.519122, 16.327994], [5.967022, 0.855312, 17.03033], [3.968777, 2.629352, 17.963649], [3.96871, -0.020125, 18.904418], [5.965336, 1.736572, 19.753597], [3.968531, 3.518686, 20.659217], [4.001604, 6.268115, 0.916911], [5.99823, 8.024813, 1.76609], [5.998162, 5.375336, 2.706859], [3.999917, 7.149376, 3.640178], [4.001219, 4.485565, 4.342514], [3.976169, 1.695249, 15.052795], [5.97934, 3.545683, 13.777139], [3.982315, 5.346782, 13.066823], [3.983466, 2.656167, 12.142896], [5.980885, 4.478997, 11.191094], [1.98857, 1.770077, 10.335254], [3.986055, 3.52569, 9.479414], [5.983474, 5.348521, 8.527612], [5.984624, 2.657906, 7.603685], [3.987599, 4.459005, 6.893369], [5.99077, 6.309438, 5.617713], [7.962321, 7.983656, 16.327994], [7.963622, 5.319845, 17.03033], [5.965377, 7.093885, 17.963649], [5.96531, 4.444408, 18.904418], [7.961936, 6.201106, 19.753597], [5.965131, -0.945847, 20.659217], [5.998204, 1.803582, 0.916911], [7.99483, 3.560279, 1.76609], [7.994762, 0.910802, 2.706859], [5.996517, 2.684842, 3.640178], [5.997819, 0.021032, 4.342514], [5.972769, 6.159783, 15.052795], [7.97594, 8.010216, 13.777139], [5.978915, 0.882248, 13.066823], [5.980066, 7.1207, 12.142896], [7.977485, 0.014464, 11.191094], [3.98517, 6.23461, 10.335254], [5.982655, 7.990224, 9.479414], [7.980074, 0.883988, 8.527612], [7.981224, 7.122439, 7.603685], [5.984199, -0.005528, 6.893369], [7.98737, 1.844905, 5.617713], [1.972521, 3.519122, 16.327994], [1.973822, 0.855312, 17.03033], [7.961977, 2.629352, 17.963649], [7.96191, -0.020125, 18.904418], [1.972136, 1.736572, 19.753597], [7.961731, 3.518686, 20.659217], [7.994804, 6.268115, 0.916911], [2.00503, 8.024813, 1.76609], [2.004962, 5.375336, 2.706859], [7.993117, 7.149376, 3.640178], [7.994419, 4.485565, 4.342514], [7.969369, 1.695249, 15.052795], [1.98614, 3.545683, 13.777139], [7.975515, 5.346782, 13.066823], [7.976666, 2.656167, 12.142896], [1.987685, 4.478997, 11.191094], [5.98177, 1.770077, 10.335254], [7.979255, 3.52569, 9.479414], [1.990274, 5.348521, 8.527612], [1.991424, 2.657906, 7.603685], [7.980799, 4.459005, 6.893369], [1.99757, 6.309438, 5.617713]]}, "relaxed_by_dft_angstrom": {"symbols": ["Al", "Al", "Al", "Al", "Al", "Al", "Al", "Al", "Al", "Al", "Al", "Al", "Al", "Al", "Al", "Al", "Al", "Al", "Al", "Al", "Al", "Al", "Al", "Al", "Al", "Al", "Al", "Al", "Al", "Al", "Al", "Al", "Al", "Al", "Al", "Al", "Al", "Al", "Al", "Al", "Al", "Al", "Al", "Al", "Al", "Al", "Al", "Al", "Al", "Al", "Al", "Al", "Al", "Al", "Al", "Al", "Al", "Al", "Al", "Al", "Al", "Al", "Al", "Al", "Al", "Al", "Al", "Al", "Al", "Al", "Al", "Al", "Al", "Al", "Al", "Al", "Al", "Al", "Al", "Al", "Al", "Al", "Al", "Al", "Al", "Al", "Al", "Al"], "cell": [[7.9864, 0.0, 0.0], [0.0, 8.929067, 0.0], [1.963323, -0.967316, 20.647925]], "positions": [[3.97259, 7.97898, 16.325213], [3.972203, 5.308927, 17.015453], [1.974022, 7.07277, 17.953382], [1.972997, 4.421212, 18.898987], [3.969067, 6.188509, 19.753048], [9.958331, -0.945848, 20.659217], [2.004673, 1.816178, 0.91746], [4.000743, 3.583476, 1.771521], [3.999718, 0.931918, 2.717126], [2.001537, 2.695761, 3.655055], [2.00115, 0.025707, 4.345295], [1.978063, 6.17674, 15.056726], [3.980667, 8.007582, 13.782592], [1.9841, 0.87279, 13.089037], [1.985766, 7.104908, 12.143829], [3.983712, 0.001213, 11.19996], [7.97837, 6.234611, 10.335254], [1.990027, 8.003474, 9.470548], [3.987973, 0.89978, 8.526679], [3.98964, 7.131898, 7.581471], [1.993072, -0.002894, 6.887916], [3.995676, 1.827947, 5.613782], [5.96919, 3.514447, 16.325213], [5.968803, 0.844393, 17.015453], [3.970622, 2.608236, 17.953382], [3.969597, -0.043322, 18.898987], [5.965667, 1.723976, 19.753048], [3.968531, 3.518686, 20.659217], [4.001273, 6.280712, 0.91746], [5.997343, 8.04801, 1.771521], [5.996318, 5.396451, 2.717126], [3.998137, 7.160294, 3.655055], [3.99775, 4.490241, 4.345295], [3.974663, 1.712207, 15.056726], [5.977267, 3.543048, 13.782592], [3.9807, 5.337323, 13.089037], [3.982366, 2.640374, 12.143829], [5.980312, 4.465747, 11.19996], [1.98857, 1.770077, 10.335254], [3.986627, 3.538941, 9.470548], [5.984573, 5.364313, 8.526679], [5.98624, 2.667364, 7.581471], [3.989672, 4.461639, 6.887916], [5.992276, 6.292481, 5.613782], [7.96579, 7.97898, 16.325213], [7.965403, 5.308927, 17.015453], [5.967222, 7.07277, 17.953382], [5.966197, 4.421212, 18.898987], [7.962267, 6.188509, 19.753048], [5.965131, -0.945848, 20.659217], [5.997873, 1.816178, 0.91746], [7.993943, 3.583476, 1.771521], [7.992918, 0.931918, 2.717126], [5.994737, 2.695761, 3.655055], [5.99435, 0.025707, 4.345295], [5.971263, 6.17674, 15.056726], [7.973867, 8.007582, 13.782592], [5.9773, 0.87279, 13.089037], [5.978966, 7.104908, 12.143829], [7.976912, 0.001213, 11.19996], [3.98517, 6.234611, 10.335254], [5.983227, 8.003474, 9.470548], [7.981173, 0.89978, 8.526679], [7.98284, 7.131898, 7.581471], [5.986272, -0.002894, 6.887916], [7.988876, 1.827947, 5.613782], [1.97599, 3.514447, 16.325213], [1.975603, 0.844393, 17.015453], [7.963822, 2.608236, 17.953382], [7.962797, -0.043322, 18.898987], [1.972467, 1.723976, 19.753048], [7.961731, 3.518686, 20.659217], [7.994473, 6.280712, 0.91746], [2.004143, 8.04801, 1.771521], [2.003118, 5.396451, 2.717126], [7.991337, 7.160294, 3.655055], [7.99095, 4.490241, 4.345295], [7.967863, 1.712207, 15.056726], [1.984067, 3.543048, 13.782592], [7.9739, 5.337323, 13.089037], [7.975566, 2.640374, 12.143829], [1.987112, 4.465747, 11.19996], [5.98177, 1.770077, 10.335254], [7.979827, 3.538941, 9.470548], [1.991373, 5.364313, 8.526679], [1.99304, 2.667364, 7.581471], [7.982872, 4.461639, 6.887916], [1.999076, 6.292481, 5.613782]]}}, {"cell": "Σ5(210) tilt boundary with one N", "site": "interstitial, 4 neighbours at 1.87–1.90 Å and the next at 3.30", "energy_from_the_grain_eV": -0.366, "k_mesh": [6, 6, 3], "energy_eV": -47936.29730569702, "stress_GPa": [[0.3786, 0.0999, 0.1598], [0.0999, 0.5357, -0.1312], [0.1598, -0.1312, -0.5909]], "total_site_moment_bohr_magnetons": 0.0, "start_made_by": "relaxation in the learned potential PET-OMat", "start_angstrom": {"symbols": ["Al", "Al", "Al", "Al", "Al", "Al", "Al", "Al", "Al", "Al", "Al", "Al", "Al", "Al", "Al", "Al", "Al", "Al", "Al", "Al", "Al", "Al", "Al", "Al", "Al", "Al", "Al", "Al", "Al", "Al", "Al", "Al", "Al", "Al", "Al", "Al", "Al", "Al", "Al", "Al", "Al", "Al", "Al", "Al", "Al", "Al", "Al", "Al", "Al", "Al", "Al", "Al", "Al", "Al", "Al", "Al", "Al", "Al", "Al", "Al", "Al", "Al", "Al", "Al", "Al", "Al", "Al", "Al", "Al", "Al", "Al", "Al", "Al", "Al", "Al", "Al", "Al", "Al", "Al", "Al", "Al", "Al", "Al", "Al", "Al", "Al", "Al", "Al", "N"], "cell": [[7.9864, 0.0, 0.0], [0.0, 8.929067, 0.0], [1.963323, -0.967316, 20.647925]], "positions": [[3.928149, 8.032802, 16.313789], [3.943747, 5.337295, 17.008454], [1.949147, 7.101051, 17.961472], [1.946911, 4.462144, 18.945439], [3.941427, 6.219333, 19.760536], [9.933121, -0.922035, 20.672655], [1.976773, 1.838178, 0.926039], [3.976567, 3.601702, 1.785273], [3.977835, 0.946882, 2.724811], [1.987032, 2.706469, 3.661572], [1.982069, 0.036705, 4.347235], [1.968953, 6.166541, 15.063892], [4.065665, 7.90781, 13.767064], [1.939493, 0.801577, 13.037099], [2.016925, 7.098747, 12.140716], [4.021292, -0.041173, 11.182733], [8.021493, 6.209358, 10.312767], [2.020882, 7.979987, 9.451413], [4.024636, 0.882451, 8.514263], [4.016578, 7.114789, 7.567754], [2.024585, -0.015096, 6.882172], [4.003939, 1.823302, 5.611665], [5.948646, 3.530092, 16.322418], [5.975331, 0.852016, 17.079435], [3.924417, 2.640034, 17.916561], [3.934838, -0.011973, 18.907923], [5.920328, 1.751637, 19.77791], [3.939646, 3.542103, 20.666738], [3.975936, 6.30263, 0.926253], [5.974046, 8.067832, 1.784458], [5.972792, 5.414599, 2.733669], [3.980958, 7.171161, 3.663729], [3.975126, 4.499992, 4.353332], [4.168387, 1.648306, 15.124994], [6.074663, 3.569253, 13.77029], [4.00221, 5.31132, 13.06606], [4.041356, 2.614866, 12.155395], [6.016717, 4.442182, 11.175816], [2.033742, 1.738683, 10.324376], [4.027748, 3.519752, 9.462903], [6.026178, 5.350885, 8.515756], [6.024234, 2.65524, 7.576131], [4.02535, 4.446574, 6.89057], [5.997677, 6.288877, 5.61101], [7.94147, 7.995165, 16.346587], [7.895887, 5.359097, 17.079576], [5.914959, 7.102923, 17.965965], [5.915984, 4.437295, 18.909118], [7.927755, 6.216056, 19.776181], [5.937263, -0.919949, 20.670127], [5.972294, 1.83978, 0.930333], [7.971481, 3.601206, 1.780348], [7.972087, 0.949009, 2.725077], [5.97778, 2.709713, 3.661232], [5.974061, 0.038485, 4.347518], [5.9794, 6.181738, 15.080244], [8.002636, 8.006935, 13.80241], [6.044083, 0.835161, 13.059656], [6.029501, 7.066932, 12.110421], [7.992023, -0.030621, 11.168053], [4.01514, 6.217174, 10.322737], [6.012646, 7.985667, 9.453753], [8.018642, 0.884104, 8.517164], [8.013538, 7.115669, 7.567791], [6.019324, -0.01512, 6.884198], [7.991504, 1.827498, 5.611934], [1.845699, 3.59652, 16.415521], [1.94279, 0.891349, 17.022476], [7.901827, 2.634227, 18.021946], [7.944407, -0.024591, 18.925532], [1.949636, 1.755885, 19.76012], [7.932912, 3.546629, 20.687057], [7.970765, 6.308198, 0.944489], [1.984325, 8.067605, 1.777779], [1.98431, 5.411743, 2.722575], [7.977274, 7.174788, 3.66569], [7.974291, 4.500326, 4.343745], [7.912813, 1.717962, 15.094981], [1.887812, 3.597927, 13.847815], [7.988729, 5.366098, 13.060552], [8.001385, 2.628877, 12.09946], [2.029779, 4.439495, 11.216609], [6.010988, 1.751567, 10.32402], [8.022703, 3.521851, 9.452227], [2.031289, 5.34028, 8.531319], [2.028485, 2.650953, 7.579698], [8.024399, 4.448347, 6.880558], [2.000753, 6.287636, 5.614434], [3.058871, 2.139056, 13.708364]]}, "relaxed_by_dft_angstrom": {"symbols": ["Al", "Al", "Al", "Al", "Al", "Al", "Al", "Al", "Al", "Al", "Al", "Al", "Al", "Al", "Al", "Al", "Al", "Al", "Al", "Al", "Al", "Al", "Al", "Al", "Al", "Al", "Al", "Al", "Al", "Al", "Al", "Al", "Al", "Al", "Al", "Al", "Al", "Al", "Al", "Al", "Al", "Al", "Al", "Al", "Al", "Al", "Al", "Al", "Al", "Al", "Al", "Al", "Al", "Al", "Al", "Al", "Al", "Al", "Al", "Al", "Al", "Al", "Al", "Al", "Al", "Al", "Al", "Al", "Al", "Al", "Al", "Al", "Al", "Al", "Al", "Al", "Al", "Al", "Al", "Al", "Al", "Al", "Al", "Al", "Al", "Al", "Al", "Al", "N"], "cell": [[7.9864, 0.0, 0.0], [0.0, 8.929067, 0.0], [1.963323, -0.967316, 20.647925]], "positions": [[3.924368, 8.015894, 16.309519], [3.937239, 5.332248, 17.026631], [1.946452, 7.100037, 17.97092], [1.945402, 4.459469, 18.940759], [3.937214, 6.223635, 19.767399], [9.933063, -0.922849, 20.676102], [1.977813, 1.833749, 0.93227], [3.974392, 3.600052, 1.787717], [3.980289, 0.952944, 2.723764], [1.987029, 2.716497, 3.662262], [1.988381, 0.049702, 4.347847], [1.982165, 6.149553, 15.057794], [4.090565, 7.906195, 13.75727], [1.941744, 0.81222, 13.01545], [2.031652, 7.113449, 12.13781], [4.025225, -0.022221, 11.167582], [8.01865, 6.208563, 10.307881], [2.02163, 7.974595, 9.454767], [4.01632, 0.875919, 8.500313], [4.010508, 7.107324, 7.57442], [2.010276, -0.020234, 6.88427], [3.996157, 1.836453, 5.613344], [5.933947, 3.531744, 16.327154], [5.972737, 0.8503, 17.097129], [3.919956, 2.642043, 17.935924], [3.933225, -0.007923, 18.910159], [5.921869, 1.752929, 19.783139], [3.938126, 3.539707, 20.673326], [3.975413, 6.298155, 0.926638], [5.972099, 8.067136, 1.783668], [5.972601, 5.414238, 2.72834], [3.981734, 7.179695, 3.663179], [3.977978, 4.512823, 4.354975], [4.173043, 1.62294, 15.13656], [6.094631, 3.567174, 13.778288], [4.016616, 5.330331, 13.03866], [4.045892, 2.622384, 12.164989], [6.012462, 4.445564, 11.176567], [2.035219, 1.739881, 10.315384], [4.020064, 3.513454, 9.470481], [6.022767, 5.33825, 8.510294], [6.022944, 2.648982, 7.581438], [4.013826, 4.43577, 6.894677], [5.991188, 6.296741, 5.607985], [7.943549, 7.994603, 16.344111], [7.899469, 5.359339, 17.08652], [5.915285, 7.108495, 17.966578], [5.917979, 4.446759, 18.913631], [7.927939, 6.21719, 19.775474], [5.934869, -0.922988, 20.669927], [5.971463, 1.836787, 0.934224], [7.968271, 3.599905, 1.7835], [7.974884, 0.952541, 2.72637], [5.975992, 2.717671, 3.663288], [5.977468, 0.049755, 4.345221], [5.990052, 6.163298, 15.071901], [8.008156, 7.995086, 13.798626], [6.069215, 0.838331, 13.049146], [6.041793, 7.079717, 12.096151], [7.996022, -0.021832, 11.164867], [4.020855, 6.223104, 10.312096], [6.011122, 7.978729, 9.450251], [8.009894, 0.875595, 8.51556], [8.000091, 7.106932, 7.573435], [6.013467, -0.016498, 6.882446], [7.989276, 1.839008, 5.609086], [1.841029, 3.58764, 16.408812], [1.936182, 0.885581, 17.043824], [7.901482, 2.636987, 18.01733], [7.93869, -0.020388, 18.928228], [1.942888, 1.755315, 19.770418], [7.932065, 3.543507, 20.680489], [7.97023, 6.301962, 0.944986], [1.984783, 8.063525, 1.785119], [1.986722, 5.417806, 2.726929], [7.974854, 7.183358, 3.665201], [7.974647, 4.512571, 4.342293], [7.908587, 1.708199, 15.111081], [1.908564, 3.594921, 13.835862], [7.991565, 5.366411, 13.04194], [7.997333, 2.642323, 12.095751], [2.027135, 4.453001, 11.205783], [6.005755, 1.748561, 10.320145], [8.01928, 3.510703, 9.456431], [2.023132, 5.332141, 8.52455], [2.016223, 2.639981, 7.582577], [8.017245, 4.440687, 6.881864], [2.002988, 6.29457, 5.617817], [3.069878, 2.125125, 13.717043]]}}, {"cell": "Σ5(210) tilt boundary with one N", "site": "interstitial, 5 neighbours at 1.93–2.06 Å and the next at 3.43", "energy_from_the_grain_eV": -0.211, "k_mesh": [6, 6, 3], "energy_eV": -47936.14990681162, "stress_GPa": [[0.8302, 0.1581, -0.0337], [0.1581, 0.9675, -0.0217], [-0.0337, -0.0217, -0.0163]], "total_site_moment_bohr_magnetons": 0.0, "start_made_by": "relaxation in the learned potential PET-OMat", "start_angstrom": {"symbols": ["Al", "Al", "Al", "Al", "Al", "Al", "Al", "Al", "Al", "Al", "Al", "Al", "Al", "Al", "Al", "Al", "Al", "Al", "Al", "Al", "Al", "Al", "Al", "Al", "Al", "Al", "Al", "Al", "Al", "Al", "Al", "Al", "Al", "Al", "Al", "Al", "Al", "Al", "Al", "Al", "Al", "Al", "Al", "Al", "Al", "Al", "Al", "Al", "Al", "Al", "Al", "Al", "Al", "Al", "Al", "Al", "Al", "Al", "Al", "Al", "Al", "Al", "Al", "Al", "Al", "Al", "Al", "Al", "Al", "Al", "Al", "Al", "Al", "Al", "Al", "Al", "Al", "Al", "Al", "Al", "Al", "Al", "Al", "Al", "Al", "Al", "Al", "Al", "N"], "cell": [[7.9864, 0.0, 0.0], [0.0, 8.929067, 0.0], [1.963323, -0.967316, 20.647925]], "positions": [[3.961824, 7.975915, 16.32852], [3.962811, 5.30686, 17.020907], [1.961909, 7.072343, 17.959067], [1.963048, 4.420491, 18.89439], [3.956253, 6.188577, 19.759564], [9.939178, -0.955344, 20.667044], [2.010896, 1.817941, 0.913573], [4.0091, 3.585656, 1.783581], [3.993123, 0.895647, 2.788128], [1.998683, 2.696721, 3.617139], [1.914826, 0.055618, 4.350929], [1.969076, 6.185163, 15.064033], [3.973937, 8.025243, 13.782381], [1.974112, 0.884147, 13.090874], [1.97369, 7.122005, 12.152156], [3.98607, 0.011236, 11.178814], [7.9562, 6.249269, 10.357344], [2.003992, 8.017241, 9.478884], [3.988671, 0.879247, 8.475345], [4.009151, 7.224591, 7.193217], [1.921125, 0.042004, 6.89683], [3.919004, 1.925254, 5.619997], [5.960096, 3.516882, 16.328705], [5.956395, 0.845905, 17.026127], [3.960667, 2.607215, 17.955619], [3.959441, -0.048293, 18.905347], [5.955579, 1.72018, 19.761284], [3.955854, 3.516273, 20.658564], [3.992353, 6.277397, 0.942972], [5.94072, 8.030919, 1.841005], [5.959498, 5.427988, 2.77464], [4.007722, 7.235742, 4.057521], [3.972582, 4.483023, 4.349935], [3.964385, 1.716986, 15.060704], [5.960102, 3.55361, 13.783242], [3.972051, 5.358406, 13.075125], [3.975427, 2.647348, 12.137463], [5.975002, 4.478094, 11.200791], [1.993396, 1.786595, 10.350834], [3.99652, 3.552414, 9.466552], [5.95492, 5.415377, 8.483918], [5.971866, 2.687935, 7.570231], [3.971518, 4.473185, 6.898601], [6.141746, 5.983736, 5.617501], [7.948654, 7.98097, 16.336968], [7.95113, 5.311265, 17.027562], [5.953445, 7.074218, 17.970676], [5.95498, 4.423177, 18.913045], [7.951138, 6.188981, 19.769678], [5.962402, -0.947238, 20.693108], [5.974698, 1.809204, 0.940952], [7.972551, 3.613819, 1.763829], [7.996846, 0.956513, 2.661957], [5.976721, 2.696113, 3.676411], [6.06955, 0.054894, 4.349064], [5.956996, 6.186089, 15.063602], [7.959428, 8.020113, 13.791253], [5.965195, 0.88385, 13.075714], [5.972392, 7.120362, 12.137034], [7.959801, 0.003846, 11.20313], [3.980313, 6.243268, 10.317995], [5.935385, 8.00355, 9.412811], [7.995995, 0.945368, 8.590151], [8.017101, 7.132164, 7.675157], [6.068897, 0.049135, 6.90604], [7.95469, 1.785507, 5.623065], [1.959285, 3.512582, 16.331288], [1.963632, 0.841846, 17.020997], [7.949929, 2.606232, 17.964533], [7.948164, -0.046587, 18.915355], [1.961018, 1.718617, 19.755462], [7.950142, 3.516501, 20.663819], [7.964324, 6.27926, 0.908787], [2.013826, 8.045684, 1.777493], [2.024606, 5.414302, 2.712725], [8.018877, 7.140243, 3.57278], [8.023219, 4.441894, 4.340046], [7.955262, 1.716089, 15.060535], [1.986034, 3.557743, 13.789401], [7.965582, 5.347201, 13.112891], [7.968479, 2.65202, 12.156669], [1.975414, 4.478008, 11.209651], [5.968555, 1.779517, 10.31918], [7.965719, 3.585512, 9.487028], [2.017415, 5.399482, 8.544223], [1.997587, 2.68728, 7.62485], [8.019025, 4.433471, 6.907163], [1.820935, 6.303965, 5.624333], [5.229924, 7.703203, 5.629801]]}, "relaxed_by_dft_angstrom": {"symbols": ["Al", "Al", "Al", "Al", "Al", "Al", "Al", "Al", "Al", "Al", "Al", "Al", "Al", "Al", "Al", "Al", "Al", "Al", "Al", "Al", "Al", "Al", "Al", "Al", "Al", "Al", "Al", "Al", "Al", "Al", "Al", "Al", "Al", "Al", "Al", "Al", "Al", "Al", "Al", "Al", "Al", "Al", "Al", "Al", "Al", "Al", "Al", "Al", "Al", "Al", "Al", "Al", "Al", "Al", "Al", "Al", "Al", "Al", "Al", "Al", "Al", "Al", "Al", "Al", "Al", "Al", "Al", "Al", "Al", "Al", "Al", "Al", "Al", "Al", "Al", "Al", "Al", "Al", "Al", "Al", "Al", "Al", "Al", "Al", "Al", "Al", "Al", "Al", "N"], "cell": [[7.9864, 0.0, 0.0], [0.0, 8.929067, 0.0], [1.963323, -0.967316, 20.647925]], "positions": [[3.953934, 7.972416, 16.329733], [3.964489, 5.306127, 17.02531], [1.964747, 7.071701, 17.967191], [1.965513, 4.427607, 18.906121], [3.957105, 6.19378, 19.770498], [9.949854, -0.94998, 20.680706], [1.995546, 1.813351, 0.920747], [3.993944, 3.5732, 1.774517], [3.984808, 0.900657, 2.747875], [1.994561, 2.703578, 3.627077], [1.947174, 0.059907, 4.354605], [1.972205, 6.173583, 15.0646], [3.976804, 8.028273, 13.78243], [1.975102, 0.886227, 13.079772], [1.979247, 7.127756, 12.139066], [3.985723, 0.0188, 11.182236], [7.960613, 6.255897, 10.339129], [1.994329, 8.010324, 9.467586], [3.977503, 0.885303, 8.500185], [4.005454, 7.201959, 7.251293], [1.9305, 0.034255, 6.895912], [3.93379, 1.957396, 5.615608], [5.958143, 3.504872, 16.331558], [5.956482, 0.835592, 17.024092], [3.961043, 2.608744, 17.961817], [3.958273, -0.044751, 18.908692], [5.953339, 1.73165, 19.754359], [3.95571, 3.523553, 20.670226], [3.987413, 6.282138, 0.950695], [5.96055, 8.034223, 1.830788], [5.976692, 5.407371, 2.744982], [4.009595, 7.210704, 3.989264], [4.001373, 4.481069, 4.345876], [3.966251, 1.710726, 15.054641], [5.966085, 3.562466, 13.785681], [3.976176, 5.367733, 13.067991], [3.978802, 2.661009, 12.148474], [5.974418, 4.489754, 11.203611], [1.98198, 1.786536, 10.344828], [3.983545, 3.548046, 9.480291], [5.970199, 5.392675, 8.510335], [5.976769, 2.678498, 7.625147], [3.998346, 4.469413, 6.904886], [6.136153, 6.022884, 5.624528], [7.954321, 7.971851, 16.330725], [7.951214, 5.307515, 17.033292], [5.952252, 7.074034, 17.963104], [5.951867, 4.434291, 18.917612], [7.951838, 6.196702, 19.769472], [5.956654, -0.94573, 20.685347], [5.985263, 1.813131, 0.920705], [7.993454, 3.597571, 1.763553], [7.986388, 0.947078, 2.696422], [5.983923, 2.698133, 3.62592], [6.018765, 0.065486, 4.356156], [5.958568, 6.175181, 15.065334], [7.970388, 8.014296, 13.784142], [5.974686, 0.88716, 13.073906], [5.975285, 7.129893, 12.142764], [7.96858, 0.013301, 11.193378], [3.978, 6.255104, 10.314766], [5.948823, 8.008287, 9.423071], [7.979517, 0.92579, 8.558932], [8.002682, 7.12925, 7.64673], [6.021484, 0.048441, 6.890712], [7.935971, 1.775227, 5.623716], [1.961374, 3.50976, 16.332633], [1.959801, 0.843033, 17.030913], [7.951196, 2.611732, 17.964705], [7.952147, -0.042748, 18.910127], [1.965595, 1.723906, 19.75906], [7.950898, 3.523128, 20.666868], [7.972003, 6.283633, 0.927905], [2.005812, 8.041082, 1.791457], [2.025629, 5.417018, 2.7335], [8.012549, 7.154648, 3.60901], [8.013781, 4.447765, 4.341391], [7.956743, 1.701472, 15.057184], [1.98567, 3.555837, 13.788328], [7.976759, 5.353845, 13.093594], [7.971713, 2.660002, 12.150561], [1.980548, 4.492157, 11.203141], [5.97385, 1.783032, 10.339276], [7.981609, 3.5718, 9.49294], [2.017, 5.396315, 8.519333], [1.989006, 2.680681, 7.620518], [8.007978, 4.42363, 6.902976], [1.844854, 6.284324, 5.626387], [5.16306, 7.686906, 5.621085]]}}, {"cell": "Σ5(210) tilt boundary with one N", "site": "in place of one Al, 1.3 Å from site 1, with like sites only 2.54 Å apart, 4 neighbours at 1.85–1.90 Å and the next at 3.27", "energy_from_the_grain_eV": 0.157, "k_mesh": [6, 6, 3], "energy_eV": -47395.33819696179, "stress_GPa": [[0.8538, -0.0762, -0.0834], [-0.0762, 1.1299, 0.1077], [-0.0834, 0.1077, 0.714]], "total_site_moment_bohr_magnetons": 0.0, "start_made_by": "relaxation in the learned potential PET-OMat", "start_angstrom": {"symbols": ["Al", "Al", "Al", "Al", "Al", "Al", "Al", "Al", "Al", "Al", "Al", "Al", "N", "Al", "Al", "Al", "Al", "Al", "Al", "Al", "Al", "Al", "Al", "Al", "Al", "Al", "Al", "Al", "Al", "Al", "Al", "Al", "Al", "Al", "Al", "Al", "Al", "Al", "Al", "Al", "Al", "Al", "Al", "Al", "Al", "Al", "Al", "Al", "Al", "Al", "Al", "Al", "Al", "Al", "Al", "Al", "Al", "Al", "Al", "Al", "Al", "Al", "Al", "Al", "Al", "Al", "Al", "Al", "Al", "Al", "Al", "Al", "Al", "Al", "Al", "Al", "Al", "Al", "Al", "Al", "Al", "Al", "Al", "Al", "Al", "Al", "Al", "Al"], "cell": [[7.9864, 0.0, 0.0], [0.0, 8.929067, 0.0], [1.963323, -0.967316, 20.647925]], "positions": [[3.94866, 8.124444, 14.595182], [3.9909, 5.314452, 16.950238], [2.056742, 7.054328, 17.913233], [1.997499, 4.357513, 18.915523], [3.988651, 6.147273, 19.726663], [9.987435, -0.988522, 20.654719], [2.026526, 1.763988, 0.893159], [4.016314, 3.5379, 1.787736], [4.014718, 0.889105, 2.729069], [2.021678, 2.656007, 3.66621], [2.017919, -0.005552, 4.387445], [1.907715, 6.102609, 15.191715], [3.032641, 8.493491, 12.973842], [1.873704, 0.992882, 13.22663], [1.97474, 7.087382, 12.288261], [4.009617, 0.029251, 11.412118], [7.96222, 6.286192, 10.403433], [2.016184, 8.034915, 9.570966], [4.008095, 0.915594, 8.622039], [4.004931, 7.154157, 7.646975], [2.01409, 0.009151, 6.95118], [4.005287, 1.820348, 5.666771], [6.033271, 3.479345, 16.387033], [5.859439, 0.722621, 16.860901], [3.98464, 2.563054, 17.942235], [3.985244, -0.108335, 18.791158], [5.971022, 1.67351, 19.734531], [3.989141, 3.475922, 20.682355], [4.02051, 6.244281, 0.925733], [6.017537, 8.010407, 1.781448], [6.016478, 5.353337, 2.730721], [4.016237, 7.124526, 3.673963], [4.016303, 4.458068, 4.384374], [4.046471, 2.067368, 15.059123], [6.029907, 3.658762, 13.848618], [3.981818, 5.381138, 13.267726], [3.981736, 2.742388, 12.215071], [5.974251, 4.493767, 11.244763], [2.007917, 1.812432, 10.410258], [3.989192, 3.583331, 9.517703], [5.9886, 5.400415, 8.587037], [5.999976, 2.686628, 7.643793], [3.998531, 4.483149, 6.936804], [6.008608, 6.294824, 5.653626], [8.004261, 7.962512, 16.396634], [7.977546, 5.261746, 17.095996], [5.923567, 7.052413, 17.889452], [5.976594, 4.370662, 18.918797], [7.983523, 6.155973, 19.745072], [5.977852, -0.991495, 20.649101], [6.014703, 1.779425, 0.943758], [8.01653, 3.536839, 1.779902], [8.016901, 0.891148, 2.729024], [6.013253, 2.662358, 3.678901], [6.014188, -0.003432, 4.37927], [5.990751, 6.251827, 15.114881], [7.877477, 8.038522, 13.86121], [5.961579, 0.951256, 13.249987], [5.936334, 7.140504, 12.244722], [7.971087, 0.034147, 11.27574], [3.985744, 6.273533, 10.43205], [5.97786, 8.044556, 9.545879], [7.994905, 0.925237, 8.583945], [7.99194, 7.161475, 7.65194], [5.993686, 0.023437, 6.93579], [8.004333, 1.824595, 5.653519], [1.962845, 3.453558, 16.378865], [2.280185, 0.627129, 16.664454], [7.993777, 2.448404, 17.945387], [7.985083, -0.097994, 18.927973], [2.000718, 1.664862, 19.728263], [7.977666, 3.472866, 20.662466], [8.014793, 6.243085, 0.922234], [2.02332, 8.007313, 1.783104], [2.023774, 5.355265, 2.7378], [8.011128, 7.122722, 3.667597], [8.012937, 4.457852, 4.38092], [7.99135, 1.69266, 15.150446], [1.932958, 3.594533, 13.833285], [7.974075, 5.394067, 13.130054], [7.936178, 2.683689, 12.169683], [1.982659, 4.510885, 11.253848], [5.967153, 1.788104, 10.41675], [7.984342, 3.56869, 9.520329], [1.995142, 5.400822, 8.582113], [2.01046, 2.679721, 7.642219], [7.991699, 4.484839, 6.935071], [2.010558, 6.297115, 5.66691]]}, "relaxed_by_dft_angstrom": {"symbols": ["Al", "Al", "Al", "Al", "Al", "Al", "Al", "Al", "Al", "Al", "Al", "Al", "N", "Al", "Al", "Al", "Al", "Al", "Al", "Al", "Al", "Al", "Al", "Al", "Al", "Al", "Al", "Al", "Al", "Al", "Al", "Al", "Al", "Al", "Al", "Al", "Al", "Al", "Al", "Al", "Al", "Al", "Al", "Al", "Al", "Al", "Al", "Al", "Al", "Al", "Al", "Al", "Al", "Al", "Al", "Al", "Al", "Al", "Al", "Al", "Al", "Al", "Al", "Al", "Al", "Al", "Al", "Al", "Al", "Al", "Al", "Al", "Al", "Al", "Al", "Al", "Al", "Al", "Al", "Al", "Al", "Al", "Al", "Al", "Al", "Al", "Al", "Al"], "cell": [[7.9864, 0.0, 0.0], [0.0, 8.929067, 0.0], [1.963323, -0.967316, 20.647925]], "positions": [[3.985831, 8.143046, 14.565796], [3.990156, 5.308329, 16.997453], [2.046525, 7.057922, 17.933306], [1.988951, 4.377893, 18.915169], [3.988002, 6.144039, 19.745873], [9.98333, -0.995794, 20.659503], [2.026613, 1.758586, 0.887384], [4.014271, 3.530061, 1.78492], [4.021239, 0.886293, 2.725768], [2.025099, 2.65661, 3.65187], [2.02128, 0.004455, 4.385127], [1.934933, 6.095883, 15.183243], [3.03474, 8.488866, 12.960146], [1.892286, 0.995426, 13.232453], [1.972381, 7.102481, 12.293604], [3.988636, 0.039339, 11.389658], [7.973072, 6.284783, 10.404469], [2.009456, 8.02693, 9.563104], [4.00113, 0.914169, 8.609576], [3.995111, 7.151601, 7.65357], [2.004286, 0.006956, 6.951946], [4.002039, 1.82401, 5.668437], [6.02446, 3.476814, 16.380968], [5.890248, 0.735541, 16.931216], [3.982638, 2.576857, 17.949375], [3.984616, -0.100988, 18.802067], [5.972565, 1.674833, 19.72818], [3.986137, 3.468665, 20.670558], [4.022487, 6.234524, 0.93056], [6.014799, 8.003462, 1.784861], [6.01735, 5.349233, 2.736154], [4.014323, 7.126193, 3.674915], [4.011843, 4.460222, 4.380836], [4.058346, 2.00786, 15.073657], [6.031945, 3.649946, 13.842646], [3.996366, 5.368677, 13.228574], [3.98454, 2.752123, 12.20571], [5.986699, 4.515515, 11.239415], [2.000077, 1.820301, 10.405529], [3.994619, 3.585631, 9.519822], [5.985582, 5.396446, 8.583737], [6.000087, 2.676902, 7.644271], [3.998698, 4.481323, 6.93635], [5.999389, 6.301518, 5.667291], [7.993506, 7.939723, 16.382817], [7.982696, 5.266326, 17.087972], [5.931168, 7.048328, 17.914001], [5.989744, 4.374972, 18.919008], [7.982269, 6.155314, 19.750704], [5.978529, -0.99327, 20.649909], [6.009871, 1.76805, 0.930788], [8.011482, 3.525522, 1.78027], [8.010901, 0.891088, 2.72877], [6.014917, 2.664678, 3.680965], [6.012921, -0.002973, 4.384125], [5.989264, 6.216174, 15.111327], [7.862549, 8.047098, 13.854969], [5.977667, 0.964853, 13.184854], [5.945921, 7.139998, 12.236874], [7.966274, 0.042741, 11.271354], [3.979317, 6.276654, 10.412967], [5.965754, 8.039521, 9.560264], [7.989111, 0.91376, 8.595593], [7.988744, 7.151778, 7.664521], [5.996372, 0.015704, 6.944207], [8.003979, 1.832355, 5.665601], [1.967601, 3.457091, 16.372464], [2.232319, 0.647546, 16.716303], [8.002468, 2.458937, 17.93957], [7.987187, -0.096574, 18.920738], [1.999644, 1.669594, 19.724629], [7.977708, 3.465909, 20.656877], [8.010168, 6.230597, 0.935151], [2.022179, 8.005993, 1.789052], [2.023233, 5.354386, 2.727372], [8.011221, 7.129695, 3.678101], [8.022657, 4.46393, 4.381319], [7.972987, 1.696177, 15.12556], [1.950239, 3.599575, 13.825223], [7.968363, 5.40877, 13.128716], [7.95516, 2.692391, 12.173652], [1.990233, 4.529159, 11.249617], [5.962241, 1.804324, 10.410287], [7.977748, 3.566439, 9.525164], [1.992865, 5.387489, 8.574072], [2.000879, 2.67333, 7.658342], [7.982211, 4.480055, 6.935419], [2.011061, 6.308585, 5.668869]]}}, {"cell": "clean Σ9(221) tilt boundary", "dft_version": "0.2.0", "k_mesh": [6, 6, 2], "energy_eV": -51873.95274300951, "stress_GPa": [[0.6653, -0.0, -0.0], [-0.0, 0.4298, -0.0756], [-0.0, -0.0756, -0.1205]], "total_site_moment_bohr_magnetons": 0.0, "start_made_by": "relaxation in the learned potential PET-OMat", "start_angstrom": {"symbols": ["Al", "Al", "Al", "Al", "Al", "Al", "Al", "Al", "Al", "Al", "Al", "Al", "Al", "Al", "Al", "Al", "Al", "Al", "Al", "Al", "Al", "Al", "Al", "Al", "Al", "Al", "Al", "Al", "Al", "Al", "Al", "Al", "Al", "Al", "Al", "Al", "Al", "Al", "Al", "Al", "Al", "Al", "Al", "Al", "Al", "Al", "Al", "Al", "Al", "Al", "Al", "Al", "Al", "Al", "Al", "Al", "Al", "Al", "Al", "Al", "Al", "Al", "Al", "Al", "Al", "Al", "Al", "Al", "Al", "Al", "Al", "Al", "Al", "Al", "Al", "Al", "Al", "Al", "Al", "Al", "Al", "Al", "Al", "Al", "Al", "Al", "Al", "Al", "Al", "Al", "Al", "Al", "Al", "Al", "Al", "Al"], "cell": [[8.470856, 0.0, 0.0], [0.0, 8.470856, 0.0], [-0.0, -1.976533, 22.169873]], "positions": [[0.696981, 6.234235, 17.330133], [2.10879, 0.186205, 16.924385], [0.696981, 1.96728, 18.621892], [2.10879, 4.391044, 18.980704], [0.696981, -1.683618, 19.920353], [2.10879, 0.587889, 20.543976], [0.696981, 2.988031, 21.191383], [2.10879, 5.304702, 21.759375], [0.696981, 1.185464, 0.437215], [2.10879, 3.502134, 1.005208], [0.696981, 5.902277, 1.652615], [2.10879, 8.173784, 2.276238], [0.696981, 2.099122, 3.215887], [2.10879, 4.522885, 3.574698], [0.696981, 6.30396, 5.272205], [2.10879, 0.255931, 4.866457], [0.696981, 2.575184, 16.034259], [2.10879, 4.859469, 15.412936], [0.696981, -1.197228, 14.764753], [2.10879, 1.113983, 14.130154], [0.696981, 3.473735, 13.374828], [2.10879, 5.840253, 12.779496], [0.696981, -0.286709, 12.099228], [2.10879, 2.048191, 11.437266], [0.696981, 4.441974, 10.759324], [2.10879, 6.776875, 10.097363], [0.696981, 0.649913, 9.417095], [2.10879, 3.016431, 8.821762], [0.696981, 5.376183, 8.066436], [2.10879, 7.687393, 7.431838], [0.696981, 1.630697, 6.783655], [2.10879, 3.914982, 6.162332], [3.5206, 6.234235, 17.330133], [4.932409, 0.186205, 16.924385], [3.5206, 1.96728, 18.621892], [4.932409, 4.391044, 18.980704], [3.5206, -1.683618, 19.920353], [4.932409, 0.587889, 20.543976], [3.5206, 2.988031, 21.191383], [4.932409, 5.304702, 21.759375], [3.5206, 1.185464, 0.437215], [4.932409, 3.502134, 1.005208], [3.5206, 5.902277, 1.652615], [4.932409, 8.173784, 2.276238], [3.5206, 2.099122, 3.215887], [4.932409, 4.522885, 3.574698], [3.5206, 6.30396, 5.272205], [4.932409, 0.255931, 4.866457], [3.5206, 2.575184, 16.034259], [4.932409, 4.859469, 15.412936], [3.5206, -1.197228, 14.764753], [4.932409, 1.113983, 14.130154], [3.5206, 3.473735, 13.374828], [4.932409, 5.840253, 12.779496], [3.5206, -0.286709, 12.099228], [4.932409, 2.048191, 11.437266], [3.5206, 4.441974, 10.759324], [4.932409, 6.776875, 10.097363], [3.5206, 0.649913, 9.417095], [4.932409, 3.016431, 8.821762], [3.5206, 5.376183, 8.066436], [4.932409, 7.687393, 7.431838], [3.5206, 1.630697, 6.783655], [4.932409, 3.914982, 6.162332], [6.344218, 6.234235, 17.330133], [7.756028, 0.186205, 16.924385], [6.344218, 1.96728, 18.621892], [7.756028, 4.391044, 18.980704], [6.344218, -1.683618, 19.920353], [7.756028, 0.587889, 20.543976], [6.344218, 2.988031, 21.191383], [7.756028, 5.304702, 21.759375], [6.344218, 1.185464, 0.437215], [7.756028, 3.502134, 1.005208], [6.344218, 5.902277, 1.652615], [7.756028, 8.173784, 2.276238], [6.344218, 2.099122, 3.215887], [7.756028, 4.522885, 3.574698], [6.344218, 6.30396, 5.272205], [7.756028, 0.255931, 4.866457], [6.344218, 2.575184, 16.034259], [7.756028, 4.859469, 15.412936], [6.344218, -1.197228, 14.764753], [7.756028, 1.113983, 14.130154], [6.344218, 3.473735, 13.374828], [7.756028, 5.840253, 12.779496], [6.344218, -0.286709, 12.099228], [7.756028, 2.048191, 11.437266], [6.344218, 4.441974, 10.759324], [7.756028, 6.776875, 10.097363], [6.344218, 0.649913, 9.417095], [7.756028, 3.016431, 8.821762], [6.344218, 5.376183, 8.066436], [7.756028, 7.687393, 7.431838], [6.344218, 1.630697, 6.783655], [7.756028, 3.914982, 6.162332]]}, "relaxed_by_dft_angstrom": {"symbols": ["Al", "Al", "Al", "Al", "Al", "Al", "Al", "Al", "Al", "Al", "Al", "Al", "Al", "Al", "Al", "Al", "Al", "Al", "Al", "Al", "Al", "Al", "Al", "Al", "Al", "Al", "Al", "Al", "Al", "Al", "Al", "Al", "Al", "Al", "Al", "Al", "Al", "Al", "Al", "Al", "Al", "Al", "Al", "Al", "Al", "Al", "Al", "Al", "Al", "Al", "Al", "Al", "Al", "Al", "Al", "Al", "Al", "Al", "Al", "Al", "Al", "Al", "Al", "Al", "Al", "Al", "Al", "Al", "Al", "Al", "Al", "Al", "Al", "Al", "Al", "Al", "Al", "Al", "Al", "Al", "Al", "Al", "Al", "Al", "Al", "Al", "Al", "Al", "Al", "Al", "Al", "Al", "Al", "Al", "Al", "Al"], "cell": [[8.470856, 0.0, 0.0], [0.0, 8.470856, 0.0], [0.0, -1.976533, 22.169873]], "positions": [[0.696981, 6.229001, 17.336479], [2.10879, 0.177222, 16.872557], [0.696981, 1.940327, 18.605692], [2.10879, 4.371226, 19.00581], [0.696981, -1.684727, 19.921226], [2.10879, 0.599334, 20.554629], [0.696981, 2.985345, 21.175423], [2.10879, 5.308832, 21.767718], [0.696981, 1.181334, 0.428872], [2.10879, 3.50482, 1.021167], [0.696981, 5.890831, 1.641961], [2.10879, 8.174893, 2.275364], [0.696981, 2.118939, 3.190781], [2.10879, 4.549839, 3.590899], [0.696981, 6.312944, 5.324033], [2.10879, 0.261165, 4.860111], [0.696981, 2.576846, 16.02574], [2.10879, 4.871409, 15.406802], [0.696981, -1.206397, 14.759712], [2.10879, 1.113511, 14.11714], [0.696981, 3.477314, 13.383515], [2.10879, 5.834682, 12.773413], [0.696981, -0.284554, 12.097152], [2.10879, 2.055143, 11.438552], [0.696981, 4.435023, 10.758039], [2.10879, 6.774719, 10.099438], [0.696981, 0.655483, 9.423177], [2.10879, 3.012851, 8.813076], [0.696981, 5.376655, 8.079451], [2.10879, 7.696562, 7.436878], [0.696981, 1.618757, 6.789789], [2.10879, 3.913319, 6.170851], [3.5206, 6.229001, 17.336479], [4.932409, 0.177222, 16.872557], [3.5206, 1.940327, 18.605692], [4.932409, 4.371226, 19.00581], [3.5206, -1.684727, 19.921226], [4.932409, 0.599334, 20.554629], [3.5206, 2.985345, 21.175423], [4.932409, 5.308832, 21.767718], [3.5206, 1.181334, 0.428872], [4.932409, 3.50482, 1.021167], [3.5206, 5.890831, 1.641961], [4.932409, 8.174893, 2.275364], [3.5206, 2.118939, 3.190781], [4.932409, 4.549839, 3.590899], [3.5206, 6.312944, 5.324033], [4.932409, 0.261165, 4.860111], [3.5206, 2.576846, 16.02574], [4.932409, 4.871409, 15.406802], [3.5206, -1.206397, 14.759712], [4.932409, 1.113511, 14.11714], [3.5206, 3.477314, 13.383515], [4.932409, 5.834682, 12.773413], [3.5206, -0.284554, 12.097152], [4.932409, 2.055143, 11.438552], [3.5206, 4.435023, 10.758039], [4.932409, 6.774719, 10.099438], [3.5206, 0.655483, 9.423177], [4.932409, 3.012851, 8.813076], [3.5206, 5.376655, 8.079451], [4.932409, 7.696562, 7.436878], [3.5206, 1.618757, 6.789789], [4.932409, 3.913319, 6.170851], [6.344218, 6.229001, 17.336479], [7.756028, 0.177222, 16.872557], [6.344218, 1.940327, 18.605692], [7.756028, 4.371226, 19.00581], [6.344218, -1.684727, 19.921226], [7.756028, 0.599334, 20.554629], [6.344218, 2.985345, 21.175423], [7.756028, 5.308832, 21.767718], [6.344218, 1.181334, 0.428872], [7.756028, 3.50482, 1.021167], [6.344218, 5.890831, 1.641961], [7.756028, 8.174893, 2.275364], [6.344218, 2.118939, 3.190781], [7.756028, 4.549839, 3.590899], [6.344218, 6.312944, 5.324033], [7.756028, 0.261165, 4.860111], [6.344218, 2.576846, 16.02574], [7.756028, 4.871409, 15.406802], [6.344218, -1.206397, 14.759712], [7.756028, 1.113511, 14.11714], [6.344218, 3.477314, 13.383515], [7.756028, 5.834682, 12.773413], [6.344218, -0.284554, 12.097152], [7.756028, 2.055143, 11.438552], [6.344218, 4.435023, 10.758039], [7.756028, 6.774719, 10.099438], [6.344218, 0.655483, 9.423177], [7.756028, 3.012851, 8.813076], [6.344218, 5.376655, 8.079451], [7.756028, 7.696562, 7.436878], [6.344218, 1.618757, 6.789789], [7.756028, 3.913319, 6.170851]]}}, {"cell": "Σ9(221) tilt boundary with one N", "site": "interstitial, with like sites only 2.81 Å apart, 4 neighbours at 1.89–1.94 Å and the next at 3.18", "energy_from_the_grain_eV": -0.433, "k_mesh": [6, 6, 2], "energy_eV": -52260.126386792486, "stress_GPa": [[0.4165, -0.0, -0.0], [-0.0, 0.1589, 0.3479], [-0.0, 0.3479, -0.4247]], "total_site_moment_bohr_magnetons": 0.0, "start_made_by": "relaxation in the learned potential PET-OMat", "start_angstrom": {"symbols": ["Al", "Al", "Al", "Al", "Al", "Al", "Al", "Al", "Al", "Al", "Al", "Al", "Al", "Al", "Al", "Al", "Al", "Al", "Al", "Al", "Al", "Al", "Al", "Al", "Al", "Al", "Al", "Al", "Al", "Al", "Al", "Al", "Al", "Al", "Al", "Al", "Al", "Al", "Al", "Al", "Al", "Al", "Al", "Al", "Al", "Al", "Al", "Al", "Al", "Al", "Al", "Al", "Al", "Al", "Al", "Al", "Al", "Al", "Al", "Al", "Al", "Al", "Al", "Al", "Al", "Al", "Al", "Al", "Al", "Al", "Al", "Al", "Al", "Al", "Al", "Al", "Al", "Al", "Al", "Al", "Al", "Al", "Al", "Al", "Al", "Al", "Al", "Al", "Al", "Al", "Al", "Al", "Al", "Al", "Al", "Al", "N"], "cell": [[8.470856, 0.0, 0.0], [0.0, 8.470856, 0.0], [0.0, -1.976533, 22.169873]], "positions": [[0.725132, 6.413548, 17.348145], [2.110822, 0.338504, 16.663063], [0.653936, 1.647997, 18.62582], [2.00229, 4.268752, 18.89762], [0.671664, -1.904174, 19.968776], [2.076163, 0.376198, 20.661366], [0.700451, 2.82037, 21.103442], [2.121312, 5.085874, 21.758645], [0.695151, 0.944183, 0.497953], [2.093275, 3.312625, 1.061936], [0.705044, 5.690678, 1.62732], [2.105862, 7.955224, 2.360958], [0.690862, 2.003358, 3.135702], [2.102605, 4.418234, 3.618619], [0.697304, 6.366702, 5.212274], [2.109783, 0.319323, 4.883638], [0.698009, 2.769319, 16.103644], [2.100256, 5.065633, 15.383988], [0.69624, -1.075096, 14.6911], [2.118995, 1.316745, 14.110295], [0.693099, 3.63187, 13.417844], [2.110133, 5.967634, 12.741097], [0.702198, -0.123388, 12.092201], [2.108664, 2.206628, 11.435511], [0.696288, 4.565142, 10.759383], [2.108792, 6.911882, 10.100793], [0.696711, 0.779839, 9.416334], [2.109207, 3.130714, 8.826078], [0.695759, 5.502461, 8.094734], [2.1087, 7.789921, 7.422544], [0.698437, 1.729408, 6.792846], [2.11041, 4.04612, 6.22025], [3.521074, 6.487543, 17.294411], [4.931326, 0.338504, 16.663063], [3.521074, 1.500681, 18.713368], [5.039858, 4.268752, 18.89762], [3.521074, -1.878291, 19.941467], [4.965985, 0.376198, 20.661366], [3.521074, 2.728106, 21.299646], [4.920835, 5.085874, 21.758645], [3.521074, 0.942918, 0.478774], [4.948873, 3.312625, 1.061936], [3.521074, 5.712498, 1.679922], [4.936285, 7.955224, 2.360958], [3.521074, 2.002282, 3.127468], [4.939542, 4.418234, 3.618619], [3.521074, 6.363931, 5.208288], [4.932365, 0.319323, 4.883638], [3.521074, 2.914166, 16.343045], [4.941891, 5.065633, 15.383988], [3.521074, -1.045768, 14.672277], [4.923153, 1.316745, 14.110295], [3.521074, 3.618565, 13.433069], [4.932014, 5.967634, 12.741097], [3.521074, -0.125748, 12.072446], [4.933483, 2.206628, 11.435511], [3.521074, 4.561173, 10.769105], [4.933355, 6.911882, 10.100793], [3.521074, 0.779789, 9.406389], [4.93294, 3.130714, 8.826078], [3.521074, 5.502275, 8.096692], [4.933448, 7.789921, 7.422544], [3.521074, 1.729445, 6.790468], [4.931737, 4.04612, 6.22025], [6.317015, 6.413548, 17.348145], [7.756502, 0.271045, 16.659367], [6.388211, 1.647997, 18.62582], [7.756502, 4.136933, 18.38994], [6.370483, -1.904174, 19.968776], [7.756502, 0.405393, 20.658792], [6.341697, 2.82037, 21.103442], [7.756502, 5.096762, 21.798116], [6.346996, 0.944183, 0.497953], [7.756502, 3.333971, 1.041618], [6.337103, 5.690678, 1.62732], [7.756502, 7.930105, 2.365456], [6.351286, 2.003358, 3.135702], [7.756502, 4.43393, 3.612984], [6.344844, 6.366702, 5.212274], [7.756502, 0.323299, 4.884832], [6.344138, 2.769319, 16.103644], [7.756502, 5.050249, 15.431152], [6.345907, -1.075096, 14.6911], [7.756502, 1.304438, 14.10947], [6.349048, 3.63187, 13.417844], [7.756502, 5.972235, 12.74772], [6.339949, -0.123388, 12.092201], [7.756502, 2.206163, 11.441755], [6.345859, 4.565142, 10.759383], [7.756502, 6.913345, 10.105724], [6.345437, 0.779839, 9.416334], [7.756502, 3.128933, 8.821992], [6.346389, 5.502461, 8.094734], [7.756502, 7.791724, 7.421879], [6.343711, 1.729408, 6.792846], [7.756502, 4.044135, 6.215313], [3.521074, 3.359511, 18.240795]]}, "relaxed_by_dft_angstrom": {"symbols": ["Al", "Al", "Al", "Al", "Al", "Al", "Al", "Al", "Al", "Al", "Al", "Al", "Al", "Al", "Al", "Al", "Al", "Al", "Al", "Al", "Al", "Al", "Al", "Al", "Al", "Al", "Al", "Al", "Al", "Al", "Al", "Al", "Al", "Al", "Al", "Al", "Al", "Al", "Al", "Al", "Al", "Al", "Al", "Al", "Al", "Al", "Al", "Al", "Al", "Al", "Al", "Al", "Al", "Al", "Al", "Al", "Al", "Al", "Al", "Al", "Al", "Al", "Al", "Al", "Al", "Al", "Al", "Al", "Al", "Al", "Al", "Al", "Al", "Al", "Al", "Al", "Al", "Al", "Al", "Al", "Al", "Al", "Al", "Al", "Al", "Al", "Al", "Al", "Al", "Al", "Al", "Al", "Al", "Al", "Al", "Al", "N"], "cell": [[8.470856, 0.0, 0.0], [0.0, 8.470856, 0.0], [0.0, -1.976533, 22.169873]], "positions": [[0.721682, 6.387324, 17.335378], [2.106047, 0.324026, 16.72814], [0.649792, 1.67127, 18.63432], [2.026659, 4.2824, 18.867393], [0.670454, -1.900219, 19.955264], [2.074636, 0.37495, 20.636074], [0.703685, 2.827546, 21.100358], [2.122501, 5.100527, 21.7466], [0.692855, 0.960512, 0.484395], [2.094207, 3.31983, 1.04307], [0.70549, 5.704567, 1.619444], [2.106447, 7.969293, 2.346563], [0.689951, 1.996507, 3.142595], [2.101585, 4.420225, 3.608247], [0.698228, 6.367538, 5.251805], [2.111102, 0.317312, 4.878059], [0.687871, 2.7608, 16.115804], [2.096914, 5.045338, 15.382435], [0.695301, -1.065948, 14.706776], [2.120786, 1.31088, 14.131009], [0.693938, 3.62949, 13.408546], [2.111783, 5.976265, 12.752584], [0.703146, -0.126079, 12.098481], [2.109763, 2.198922, 11.439041], [0.699034, 4.563685, 10.763502], [2.108549, 6.908972, 10.101933], [0.697437, 0.776355, 9.419345], [2.10867, 3.131691, 8.827104], [0.694772, 5.498011, 8.091101], [2.108893, 7.789425, 7.427524], [0.69821, 1.721531, 6.792186], [2.110323, 4.033598, 6.215504], [3.521074, 6.473557, 17.278129], [4.9361, 0.324026, 16.72814], [3.521074, 1.54334, 18.717933], [5.015488, 4.2824, 18.867393], [3.521074, -1.874229, 19.919042], [4.967511, 0.37495, 20.636074], [3.521074, 2.739639, 21.308912], [4.919646, 5.100527, 21.7466], [3.521074, 0.958096, 0.463052], [4.94794, 3.31983, 1.04307], [3.521074, 5.727037, 1.681443], [4.935701, 7.969293, 2.346563], [3.521074, 1.994113, 3.128768], [4.940563, 4.420225, 3.608247], [3.521074, 6.366311, 5.233827], [4.931046, 0.317312, 4.878059], [3.521074, 2.87146, 16.30785], [4.945234, 5.045338, 15.382435], [3.521074, -1.049584, 14.690041], [4.921362, 1.31088, 14.131009], [3.521074, 3.616368, 13.42378], [4.930365, 5.976265, 12.752584], [3.521074, -0.129176, 12.082031], [4.932384, 2.198922, 11.439041], [3.521074, 4.56386, 10.770912], [4.933598, 6.908972, 10.101933], [3.521074, 0.777042, 9.415956], [4.933478, 3.131691, 8.827104], [3.521074, 5.498979, 8.093439], [4.933254, 7.789425, 7.427524], [3.521074, 1.721779, 6.790777], [4.931825, 4.033598, 6.215504], [6.320466, 6.387324, 17.335378], [7.756502, 0.268016, 16.711143], [6.392356, 1.67127, 18.63432], [7.756502, 4.14113, 18.45434], [6.371693, -1.900219, 19.955264], [7.756502, 0.404133, 20.649037], [6.338463, 2.827546, 21.100358], [7.756502, 5.09908, 21.777389], [6.349292, 0.960512, 0.484395], [7.756502, 3.34917, 1.026833], [6.336658, 5.704567, 1.619444], [7.756502, 7.947349, 2.344806], [6.352197, 1.996507, 3.142595], [7.756502, 4.443988, 3.604073], [6.343919, 6.367538, 5.251805], [7.756502, 0.317671, 4.878505], [6.354277, 2.7608, 16.115804], [7.756502, 5.031984, 15.418724], [6.346847, -1.065948, 14.706776], [7.756502, 1.297826, 14.118128], [6.34821, 3.62949, 13.408546], [7.756502, 5.976943, 12.757224], [6.339002, -0.126079, 12.098481], [7.756502, 2.197643, 11.443109], [6.343113, 4.563685, 10.763502], [7.756502, 6.907465, 10.105187], [6.344711, 0.776355, 9.419345], [7.756502, 3.129797, 8.822862], [6.347376, 5.498011, 8.091101], [7.756502, 7.791078, 7.426569], [6.343938, 1.721531, 6.792186], [7.756502, 4.033142, 6.210992], [3.521074, 3.352101, 18.185606]]}}, {"cell": "Σ9(221) tilt boundary with one N", "site": "interstitial, with the grains slid, 4 neighbours at 1.88–1.89 Å and the next at 3.35", "energy_from_the_grain_eV": -0.363, "k_mesh": [6, 6, 2], "energy_eV": -52260.06054073807, "stress_GPa": [[0.2842, -0.0, -0.0], [-0.0, -0.1339, -0.5199], [-0.0, -0.5199, -0.0815]], "total_site_moment_bohr_magnetons": 0.0, "start_made_by": "relaxation in the learned potential PET-OMat", "start_angstrom": {"symbols": ["Al", "Al", "Al", "Al", "Al", "Al", "Al", "Al", "Al", "Al", "Al", "Al", "Al", "Al", "Al", "Al", "Al", "Al", "Al", "Al", "Al", "Al", "Al", "Al", "Al", "Al", "Al", "Al", "Al", "Al", "Al", "Al", "Al", "Al", "Al", "Al", "Al", "Al", "Al", "Al", "Al", "Al", "Al", "Al", "Al", "Al", "Al", "Al", "Al", "Al", "Al", "Al", "Al", "Al", "Al", "Al", "Al", "Al", "Al", "Al", "Al", "Al", "Al", "Al", "Al", "Al", "Al", "Al", "Al", "Al", "Al", "Al", "Al", "Al", "Al", "Al", "Al", "Al", "Al", "Al", "Al", "Al", "Al", "Al", "Al", "Al", "Al", "Al", "Al", "Al", "Al", "Al", "Al", "Al", "Al", "Al", "N"], "cell": [[8.470856, 0.0, 0.0], [0.0, 8.470856, 0.0], [0.0, -1.976533, 22.169873]], "positions": [[0.693897, 5.839717, 17.238547], [2.122647, -0.257187, 16.819142], [0.740373, 3.021851, 18.46748], [2.126664, 5.163686, 19.468374], [0.793365, -0.959552, 19.710573], [2.126395, 1.454716, 20.31374], [0.696994, 3.736113, 21.351268], [2.115576, 6.036653, 22.010029], [0.699032, 1.974334, 0.114601], [2.117718, 4.166732, 0.936886], [0.696265, 6.716776, 2.053697], [2.110948, 9.276545, 2.21105], [0.694322, 2.272098, 4.034708], [2.107336, 4.685931, 3.514692], [0.696809, 5.979555, 5.485896], [2.109508, -0.255814, 4.674241], [0.694274, 1.991608, 16.020515], [2.097788, 4.371833, 15.380968], [0.688, -1.661069, 14.691609], [2.108038, 0.643168, 14.034452], [0.694427, 3.017649, 13.383868], [2.108844, 5.371932, 12.737885], [0.700823, -0.736838, 12.025726], [2.110547, 1.634059, 11.400397], [0.699091, 3.978187, 10.727781], [2.110464, 6.340805, 10.064919], [0.697778, 0.259292, 9.397894], [2.109871, 2.586671, 8.712504], [0.697972, 4.967408, 8.082142], [2.109134, 7.351766, 7.431263], [0.697995, 1.185305, 6.684073], [2.108539, 3.569132, 6.11653], [3.521074, 5.793974, 17.22239], [4.9195, -0.257187, 16.819142], [3.521074, 2.972666, 18.501633], [4.915484, 5.163686, 19.468374], [3.521074, -0.80179, 19.394005], [4.915752, 1.454716, 20.31374], [3.521074, 3.729671, 21.340393], [4.926571, 6.036653, 22.010029], [3.521074, 1.923268, 0.074843], [4.92443, 4.166732, 0.936886], [3.521074, 6.746512, 2.115187], [4.9312, 9.276545, 2.21105], [3.521074, 2.283937, 4.037045], [4.934812, 4.685931, 3.514692], [3.521074, 5.978323, 5.488495], [4.93264, -0.255814, 4.674241], [3.521074, 2.017891, 16.021329], [4.94436, 4.371833, 15.380968], [3.521074, -1.663879, 14.700804], [4.93411, 0.643168, 14.034452], [3.521074, 3.01645, 13.386743], [4.933303, 5.371932, 12.737885], [3.521074, -0.735574, 12.035441], [4.931601, 1.634059, 11.400397], [3.521074, 3.980211, 10.725699], [4.931683, 6.340805, 10.064919], [3.521074, 0.258725, 9.396278], [4.932277, 2.586671, 8.712504], [3.521074, 4.96653, 8.080804], [4.933014, 7.351766, 7.431263], [3.521074, 1.183195, 6.682262], [4.933609, 3.569132, 6.11653], [6.348251, 5.839717, 17.238547], [7.756502, -0.131761, 17.11487], [6.301775, 3.021851, 18.46748], [7.756502, 5.104713, 19.458398], [6.248783, -0.959552, 19.710573], [7.756502, 1.4759, 20.201368], [6.345154, 3.736113, 21.351268], [7.756502, 6.084268, 21.938068], [6.343115, 1.974334, 0.114601], [7.756502, 4.17757, 0.929759], [6.345883, 6.716776, 2.053697], [7.756502, 9.244276, 2.199835], [6.347826, 2.272098, 4.034708], [7.756502, 4.681615, 3.51893], [6.345339, 5.979555, 5.485896], [7.756502, -0.252542, 4.678959], [6.347873, 1.991608, 16.020515], [7.756502, 4.375955, 15.387378], [6.354147, -1.661069, 14.691609], [7.756502, 0.640559, 14.02413], [6.347721, 3.017649, 13.383868], [7.756502, 5.37063, 12.721506], [6.341325, -0.736838, 12.025726], [7.756502, 1.631091, 11.399203], [6.343057, 3.978187, 10.727781], [7.756502, 6.339452, 10.059275], [6.344369, 0.259292, 9.397894], [7.756502, 2.58703, 8.712898], [6.344176, 4.967408, 8.082142], [7.756502, 7.353528, 7.432032], [6.344152, 1.185305, 6.684073], [7.756502, 3.568588, 6.118991], [7.756502, -0.047505, 19.048259]]}, "relaxed_by_dft_angstrom": {"symbols": ["Al", "Al", "Al", "Al", "Al", "Al", "Al", "Al", "Al", "Al", "Al", "Al", "Al", "Al", "Al", "Al", "Al", "Al", "Al", "Al", "Al", "Al", "Al", "Al", "Al", "Al", "Al", "Al", "Al", "Al", "Al", "Al", "Al", "Al", "Al", "Al", "Al", "Al", "Al", "Al", "Al", "Al", "Al", "Al", "Al", "Al", "Al", "Al", "Al", "Al", "Al", "Al", "Al", "Al", "Al", "Al", "Al", "Al", "Al", "Al", "Al", "Al", "Al", "Al", "Al", "Al", "Al", "Al", "Al", "Al", "Al", "Al", "Al", "Al", "Al", "Al", "Al", "Al", "Al", "Al", "Al", "Al", "Al", "Al", "Al", "Al", "Al", "Al", "Al", "Al", "Al", "Al", "Al", "Al", "Al", "Al", "N"], "cell": [[8.470856, 0.0, 0.0], [0.0, 8.470856, 0.0], [0.0, -1.976533, 22.169873]], "positions": [[0.699126, 5.812515, 17.245585], [2.128586, -0.263557, 16.874537], [0.73306, 3.050581, 18.483769], [2.123698, 5.164466, 19.451393], [0.781741, -0.951928, 19.662885], [2.127186, 1.457872, 20.327445], [0.694198, 3.738278, 21.365172], [2.110017, 6.063362, 21.974796], [0.698721, 1.993222, 0.113833], [2.116701, 4.19435, 0.933441], [0.698339, 6.742877, 2.067605], [2.110804, 9.268998, 2.194555], [0.697505, 2.231752, 4.061968], [2.104505, 4.635179, 3.50995], [0.694094, 5.956591, 5.428861], [2.110434, -0.265244, 4.672516], [0.702449, 2.007621, 16.030552], [2.106712, 4.367916, 15.371817], [0.684723, -1.654923, 14.717327], [2.108718, 0.650577, 14.055742], [0.696047, 3.013512, 13.373244], [2.105459, 5.384686, 12.738729], [0.698028, -0.729621, 12.041408], [2.109824, 1.625236, 11.395177], [0.699128, 3.990567, 10.727145], [2.110119, 6.348993, 10.068141], [0.698326, 0.248204, 9.390854], [2.11078, 2.588694, 8.72393], [0.697887, 4.968101, 8.072779], [2.108191, 7.333453, 7.417515], [0.697678, 1.194785, 6.68371], [2.106923, 3.566432, 6.10547], [3.521074, 5.787806, 17.23629], [4.913561, -0.263557, 16.874537], [3.521074, 2.994382, 18.511246], [4.91845, 5.164466, 19.451393], [3.521074, -0.81965, 19.442071], [4.914962, 1.457872, 20.327445], [3.521074, 3.748325, 21.368702], [4.932131, 6.063362, 21.974796], [3.521074, 1.95031, 0.095239], [4.925446, 4.19435, 0.933441], [3.521074, 6.764012, 2.13663], [4.931344, 9.268998, 2.194555], [3.521074, 2.241486, 4.068434], [4.937642, 4.635179, 3.50995], [3.521074, 5.955888, 5.43132], [4.931713, -0.265244, 4.672516], [3.521074, 2.022472, 16.023914], [4.935436, 4.367916, 15.371817], [3.521074, -1.660584, 14.71592], [4.93343, 0.650577, 14.055742], [3.521074, 3.013979, 13.370663], [4.936688, 5.384686, 12.738729], [3.521074, -0.729727, 12.047517], [4.932324, 1.625236, 11.395177], [3.521074, 3.990444, 10.72613], [4.932029, 6.348993, 10.068141], [3.521074, 0.246428, 9.386429], [4.931368, 2.588694, 8.72393], [3.521074, 4.966986, 8.070453], [4.933957, 7.333453, 7.417515], [3.521074, 1.193439, 6.686186], [4.935224, 3.566432, 6.10547], [6.343021, 5.812515, 17.245585], [7.756502, -0.142408, 17.124204], [6.309087, 3.050581, 18.483769], [7.756502, 5.119541, 19.442525], [6.260407, -0.951928, 19.662885], [7.756502, 1.445152, 20.200179], [6.34795, 3.738278, 21.365172], [7.756502, 6.091842, 21.922224], [6.343427, 1.993222, 0.113833], [7.756502, 4.194105, 0.922775], [6.343809, 6.742877, 2.067605], [7.756502, 9.25427, 2.18009], [6.344643, 2.231752, 4.061968], [7.756502, 4.629789, 3.506181], [6.348054, 5.956591, 5.428861], [7.756502, -0.260234, 4.676305], [6.339699, 2.007621, 16.030552], [7.756502, 4.36492, 15.376788], [6.357425, -1.654923, 14.717327], [7.756502, 0.646464, 14.060619], [6.3461, 3.013512, 13.373244], [7.756502, 5.380792, 12.730437], [6.34412, -0.729621, 12.041408], [7.756502, 1.626242, 11.396871], [6.343019, 3.990567, 10.727145], [7.756502, 6.3488, 10.065214], [6.343822, 0.248204, 9.390854], [7.756502, 2.58875, 8.725642], [6.344261, 4.968101, 8.072779], [7.756502, 7.334612, 7.417603], [6.34447, 1.194785, 6.68371], [7.756502, 3.569023, 6.105319], [7.756502, -0.025151, 19.008286]]}}, {"cell": "Σ9(221) tilt boundary with one N", "site": "interstitial, with like sites only 2.81 Å apart, 4 neighbours at 1.88–1.94 Å and the next at 3.20", "energy_from_the_grain_eV": -0.356, "k_mesh": [6, 6, 2], "energy_eV": -52260.0523500705, "stress_GPa": [[0.3812, -0.0, -0.0], [-0.0, 0.2678, -0.1485], [-0.0, -0.1485, -0.2952]], "total_site_moment_bohr_magnetons": 0.0, "start_made_by": "relaxation in the learned potential PET-OMat", "start_angstrom": {"symbols": ["Al", "Al", "Al", "Al", "Al", "Al", "Al", "Al", "Al", "Al", "Al", "Al", "Al", "Al", "Al", "Al", "Al", "Al", "Al", "Al", "Al", "Al", "Al", "Al", "Al", "Al", "Al", "Al", "Al", "Al", "Al", "Al", "Al", "Al", "Al", "Al", "Al", "Al", "Al", "Al", "Al", "Al", "Al", "Al", "Al", "Al", "Al", "Al", "Al", "Al", "Al", "Al", "Al", "Al", "Al", "Al", "Al", "Al", "Al", "Al", "Al", "Al", "Al", "Al", "Al", "Al", "Al", "Al", "Al", "Al", "Al", "Al", "Al", "Al", "Al", "Al", "Al", "Al", "Al", "Al", "Al", "Al", "Al", "Al", "Al", "Al", "Al", "Al", "Al", "Al", "Al", "Al", "Al", "Al", "Al", "Al", "N"], "cell": [[8.470856, 0.0, 0.0], [0.0, 8.470856, 0.0], [0.0, -1.976533, 22.169873]], "positions": [[0.698916, 6.445718, 17.354378], [2.109265, 0.309064, 16.71657], [0.6956, 1.707866, 18.641314], [2.109265, 4.167362, 18.626015], [0.695846, -2.159809, 19.965359], [2.109265, 0.214599, 20.488873], [0.700938, 2.71467, 21.128652], [2.109265, 4.971257, 21.882259], [0.709368, 0.795683, 0.416186], [2.109265, 3.177076, 0.905624], [0.689732, 5.51812, 1.668582], [2.109265, 7.701746, 2.594162], [0.6962, 1.823587, 2.940963], [2.109265, 4.130002, 3.566238], [0.58799, 6.367348, 5.176898], [2.109265, 0.639438, 4.97226], [0.698823, 2.790822, 16.161564], [2.109265, 5.060588, 15.461728], [0.696579, -1.046185, 14.725642], [2.109265, 1.334307, 14.14889], [0.696467, 3.668949, 13.463507], [2.109265, 6.007429, 12.79897], [0.695867, -0.076136, 12.131002], [2.109265, 2.268623, 11.481869], [0.697655, 4.635191, 10.798836], [2.109265, 6.96986, 10.160525], [0.680179, 0.867234, 9.488893], [2.109265, 3.231882, 8.857353], [0.712625, 5.602867, 8.074814], [2.109265, 7.951537, 7.579365], [0.66082, 1.821955, 6.885769], [2.109265, 4.095113, 6.209058], [3.519614, 6.445718, 17.354378], [4.933676, 0.3079, 16.720028], [3.52293, 1.707866, 18.641314], [4.933743, 4.174481, 18.582011], [3.522683, -2.159809, 19.965359], [4.927583, 0.218386, 20.510321], [3.517592, 2.71467, 21.128652], [4.938691, 4.952578, 21.864496], [3.509162, 0.795683, 0.416186], [4.931999, 3.202845, 0.920106], [3.528797, 5.51812, 1.668582], [4.931453, 7.824903, 2.379418], [3.52233, 1.823587, 2.940963], [4.906117, 4.18629, 3.618064], [3.630539, 6.367348, 5.176898], [4.980223, 0.485327, 4.893262], [3.519706, 2.790822, 16.161564], [4.931849, 5.061538, 15.460759], [3.52195, -1.046185, 14.725642], [4.933071, 1.334834, 14.157249], [3.522062, 3.668949, 13.463507], [4.933126, 6.013897, 12.785928], [3.522663, -0.076136, 12.131002], [4.938086, 2.268952, 11.489735], [3.520874, 4.635191, 10.798836], [4.926764, 6.983068, 10.124891], [3.53835, 0.867234, 9.488893], [4.932755, 3.231606, 8.876681], [3.505904, 5.602867, 8.074814], [4.928817, 7.847435, 7.387643], [3.55771, 1.821955, 6.885769], [4.963986, 4.144773, 6.241412], [6.344693, 6.447132, 17.350833], [7.755709, 0.3079, 16.720028], [6.344693, 1.710484, 18.647148], [7.755642, 4.174481, 18.582011], [6.344693, -2.147209, 19.967933], [7.761802, 0.218386, 20.510321], [6.344693, 2.699055, 21.136267], [7.750694, 4.952578, 21.864496], [6.344693, 0.808807, 0.413041], [7.757386, 3.202845, 0.920106], [6.344693, 5.531004, 1.713236], [7.757932, 7.824903, 2.379418], [6.344693, 1.881514, 2.927856], [7.783268, 4.18629, 3.618064], [6.344693, 6.455574, 4.682254], [7.709162, 0.485327, 4.893262], [6.344693, 2.791263, 16.163661], [7.757537, 5.061538, 15.460759], [6.344693, -1.047709, 14.723843], [7.756315, 1.334834, 14.157249], [6.344693, 3.670678, 13.466418], [7.75626, 6.013897, 12.785928], [6.344693, -0.076605, 12.130624], [7.7513, 2.268952, 11.489735], [6.344693, 4.640517, 10.803205], [7.762622, 6.983068, 10.124891], [6.344693, 0.84507, 9.469086], [7.756631, 3.231606, 8.876681], [6.344693, 5.595813, 8.132876], [7.760569, 7.847435, 7.387643], [6.344693, 1.794993, 6.889341], [7.725399, 4.144773, 6.241412], [2.109265, 7.275875, 4.491111]]}, "relaxed_by_dft_angstrom": {"symbols": ["Al", "Al", "Al", "Al", "Al", "Al", "Al", "Al", "Al", "Al", "Al", "Al", "Al", "Al", "Al", "Al", "Al", "Al", "Al", "Al", "Al", "Al", "Al", "Al", "Al", "Al", "Al", "Al", "Al", "Al", "Al", "Al", "Al", "Al", "Al", "Al", "Al", "Al", "Al", "Al", "Al", "Al", "Al", "Al", "Al", "Al", "Al", "Al", "Al", "Al", "Al", "Al", "Al", "Al", "Al", "Al", "Al", "Al", "Al", "Al", "Al", "Al", "Al", "Al", "Al", "Al", "Al", "Al", "Al", "Al", "Al", "Al", "Al", "Al", "Al", "Al", "Al", "Al", "Al", "Al", "Al", "Al", "Al", "Al", "Al", "Al", "Al", "Al", "Al", "Al", "Al", "Al", "Al", "Al", "Al", "Al", "N"], "cell": [[8.470856, 0.0, 0.0], [0.0, 8.470856, 0.0], [0.0, -1.976533, 22.169873]], "positions": [[0.69808, 6.45144, 17.344602], [2.109265, 0.331522, 16.769999], [0.694476, 1.716782, 18.6642], [2.109265, 4.158212, 18.564736], [0.696969, -2.169199, 19.958766], [2.109265, 0.198316, 20.501673], [0.70177, 2.70641, 21.139858], [2.109265, 4.968429, 21.872914], [0.711478, 0.800466, 0.434136], [2.109265, 3.186375, 0.910834], [0.68652, 5.538466, 1.668119], [2.109265, 7.731153, 2.566983], [0.689387, 1.815947, 2.985045], [2.109265, 4.117027, 3.543484], [0.614953, 6.366861, 5.145519], [2.109265, 0.616084, 4.973857], [0.70052, 2.785177, 16.176608], [2.109265, 5.04962, 15.464551], [0.695873, -1.035045, 14.74382], [2.109265, 1.331791, 14.156868], [0.69758, 3.669201, 13.459706], [2.109265, 6.015673, 12.807885], [0.697305, -0.080786, 12.127008], [2.109265, 2.257047, 11.475671], [0.69927, 4.631747, 10.800259], [2.109265, 6.962154, 10.158202], [0.681984, 0.865696, 9.472561], [2.109265, 3.227031, 8.851462], [0.710555, 5.591169, 8.076624], [2.109265, 7.941397, 7.58199], [0.661084, 1.833857, 6.862371], [2.109265, 4.102622, 6.193898], [3.52045, 6.45144, 17.344602], [4.932212, 0.328767, 16.769493], [3.524054, 1.716782, 18.6642], [4.932394, 4.169382, 18.528387], [3.52156, -2.169199, 19.958766], [4.926542, 0.200574, 20.514566], [3.516759, 2.70641, 21.139858], [4.938988, 4.954145, 21.852698], [3.507052, 0.800466, 0.434136], [4.935477, 3.199343, 0.922065], [3.53201, 5.538466, 1.668119], [4.945358, 7.827889, 2.388982], [3.529143, 1.815947, 2.985045], [4.903433, 4.198728, 3.602781], [3.603577, 6.366861, 5.145519], [4.985224, 0.476593, 4.900368], [3.51801, 2.785177, 16.176608], [4.93333, 5.047948, 15.46419], [3.522657, -1.035045, 14.74382], [4.931415, 1.331172, 14.166275], [3.52095, 3.669201, 13.459706], [4.933856, 6.022513, 12.796665], [3.521225, -0.080786, 12.127008], [4.937471, 2.262302, 11.485073], [3.51926, 4.631747, 10.800259], [4.92535, 6.976423, 10.122004], [3.536546, 0.865696, 9.472561], [4.935435, 3.231997, 8.870625], [3.507974, 5.591169, 8.076624], [4.923247, 7.850155, 7.390061], [3.557446, 1.833857, 6.862371], [4.966939, 4.149276, 6.231883], [6.344693, 6.456564, 17.342777], [7.757174, 0.328767, 16.769493], [6.344693, 1.722229, 18.670295], [7.756992, 4.169382, 18.528387], [6.344693, -2.156227, 19.959472], [7.762844, 0.200574, 20.514566], [6.344693, 2.692629, 21.151055], [7.750397, 4.954145, 21.852698], [6.344693, 0.818418, 0.412301], [7.753909, 3.199343, 0.922065], [6.344693, 5.542735, 1.703758], [7.744028, 7.827889, 2.388982], [6.344693, 1.866563, 2.965164], [7.785953, 4.198728, 3.602781], [6.344693, 6.472748, 4.694959], [7.704162, 0.476593, 4.900368], [6.344693, 2.781595, 16.174739], [7.756056, 5.047948, 15.46419], [6.344693, -1.041368, 14.743281], [7.757971, 1.331172, 14.166275], [6.344693, 3.670936, 13.457896], [7.75553, 6.022513, 12.796665], [6.344693, -0.083912, 12.1265], [7.751914, 2.262302, 11.485073], [6.344693, 4.642841, 10.797163], [7.764035, 6.976423, 10.122004], [6.344693, 0.838467, 9.458444], [7.753951, 3.231997, 8.870625], [6.344693, 5.602177, 8.113511], [7.766139, 7.850155, 7.390061], [6.344693, 1.808412, 6.879458], [7.722446, 4.149276, 6.231883], [2.109265, 7.279476, 4.450806]]}}, {"cell": "clean Σ5(100) twist boundary", "dft_version": "0.2.0", "k_mesh": [6, 6, 3], "energy_eV": -54036.166328164334, "stress_GPa": [[-0.0822, -0.0, -0.0], [-0.0, -0.0822, -0.0], [-0.0, -0.0, 0.0607]], "total_site_moment_bohr_magnetons": 0.0, "start_made_by": "relaxation in the learned potential PET-OMat", "start_angstrom": {"symbols": ["Al", "Al", "Al", "Al", "Al", "Al", "Al", "Al", "Al", "Al", "Al", "Al", "Al", "Al", "Al", "Al", "Al", "Al", "Al", "Al", "Al", "Al", "Al", "Al", "Al", "Al", "Al", "Al", "Al", "Al", "Al", "Al", "Al", "Al", "Al", "Al", "Al", "Al", "Al", "Al", "Al", "Al", "Al", "Al", "Al", "Al", "Al", "Al", "Al", "Al", "Al", "Al", "Al", "Al", "Al", "Al", "Al", "Al", "Al", "Al", "Al", "Al", "Al", "Al", "Al", "Al", "Al", "Al", "Al", "Al", "Al", "Al", "Al", "Al", "Al", "Al", "Al", "Al", "Al", "Al", "Al", "Al", "Al", "Al", "Al", "Al", "Al", "Al", "Al", "Al", "Al", "Al", "Al", "Al", "Al", "Al", "Al", "Al", "Al", "Al"], "cell": [[8.470856, -2.823619, 0.0], [2.823619, 8.470856, 0.0], [0.0, 0.0, 20.58118]], "positions": [[8.517348, 2.844556, 16.66995], [2.781932, 2.82742, 16.66995], [2.834589, 5.615518, 16.66995], [8.473259, -2.81125, 16.311256], [8.464691, 0.056458, 16.66995], [9.920621, 4.264508, 18.564726], [4.254542, 4.212245, 18.564726], [7.044739, 1.459731, 18.564726], [1.37866, 1.407468, 18.564726], [9.885069, 1.424179, 18.669781], [8.473259, -2.81125, 0.010575], [8.441166, 0.01329, 0.010575], [8.47418, 2.868081, 0.010575], [2.8251, 2.803895, 0.010575], [2.858114, 5.658686, 0.010575], [1.37866, 1.407468, 2.037605], [9.885069, 1.424179, 1.93255], [9.920621, 4.264508, 2.037605], [4.254542, 4.212245, 2.037605], [7.044739, 1.459731, 2.037605], [2.781932, 2.82742, 3.932381], [2.834589, 5.615518, 3.932381], [5.64964, 2.835988, 4.291075], [8.464691, 0.056458, 3.932381], [8.517348, 2.844556, 3.932381], [3.141691, 6.536823, 14.222971], [8.15759, -0.864847, 14.222971], [7.596043, 3.151658, 14.222971], [9.885069, 1.424179, 14.581665], [3.703238, 2.520319, 14.222971], [7.943236, 1.160232, 12.328196], [1.678159, 2.305965, 12.328196], [9.621122, 3.366012, 12.328196], [3.356045, 4.511744, 12.328196], [5.64964, 2.835988, 12.22314], [9.885069, 1.424179, 10.301166], [3.654588, 2.527399, 10.301166], [3.13461, 6.488174, 10.301166], [8.16467, -0.816198, 10.301166], [7.644692, 3.144577, 10.301166], [3.356045, 4.511744, 8.274135], [8.473259, -2.81125, 8.379191], [7.943236, 1.160232, 8.274135], [1.678159, 2.305965, 8.274135], [9.621122, 3.366012, 8.274135], [8.15759, -0.864847, 6.37936], [7.596043, 3.151658, 6.37936], [9.885069, 1.424179, 6.020666], [3.703238, 2.520319, 6.37936], [3.141691, 6.536823, 6.37936], [2.870111, 0.020937, 16.66995], [8.42917, 5.651039, 16.66995], [5.658208, -0.03172, 16.66995], [5.64964, 2.835988, 16.311256], [5.641073, 5.703696, 16.66995], [4.273384, 1.44089, 18.564726], [7.078161, -1.434993, 18.564726], [4.22112, 7.106969, 18.564726], [7.025897, 4.231086, 18.564726], [4.237831, -1.39944, 18.669781], [5.64964, 2.835988, 0.010575], [5.617548, 5.660528, 0.010575], [2.826943, 0.044462, 0.010575], [8.472338, 5.627514, 0.010575], [5.681733, 0.011448, 0.010575], [7.025897, 4.231086, 2.037605], [4.237831, -1.39944, 1.93255], [4.273384, 1.44089, 2.037605], [7.078161, -1.434993, 2.037605], [4.22112, 7.106969, 2.037605], [8.42917, 5.651039, 3.932381], [5.658208, -0.03172, 3.932381], [0.002403, 0.012369, 4.291075], [5.641073, 5.703696, 3.932381], [2.870111, 0.020937, 3.932381], [5.96531, 0.889586, 14.222971], [5.333971, 4.782391, 14.222971], [1.948805, 0.328039, 14.222971], [4.237831, -1.39944, 14.581665], [9.350475, 5.343937, 14.222971], [5.119617, 6.80747, 12.328196], [7.325396, 5.129583, 12.328196], [3.973885, 0.542393, 12.328196], [6.179664, -1.135494, 12.328196], [0.002403, 0.012369, 12.22314], [4.237831, -1.39944, 10.301166], [9.301826, 5.351018, 10.301166], [5.958229, 0.840936, 10.301166], [5.341052, 4.83104, 10.301166], [1.997455, 0.320958, 10.301166], [6.179664, -1.135494, 8.274135], [5.64964, 2.835988, 8.379191], [5.119617, 6.80747, 8.274135], [7.325396, 5.129583, 8.274135], [3.973885, 0.542393, 8.274135], [5.333971, 4.782391, 6.37936], [1.948805, 0.328039, 6.37936], [4.237831, -1.39944, 6.020666], [9.350475, 5.343937, 6.37936], [5.96531, 0.889586, 6.37936]]}, "relaxed_by_dft_angstrom": {"symbols": ["Al", "Al", "Al", "Al", "Al", "Al", "Al", "Al", "Al", "Al", "Al", "Al", "Al", "Al", "Al", "Al", "Al", "Al", "Al", "Al", "Al", "Al", "Al", "Al", "Al", "Al", "Al", "Al", "Al", "Al", "Al", "Al", "Al", "Al", "Al", "Al", "Al", "Al", "Al", "Al", "Al", "Al", "Al", "Al", "Al", "Al", "Al", "Al", "Al", "Al", "Al", "Al", "Al", "Al", "Al", "Al", "Al", "Al", "Al", "Al", "Al", "Al", "Al", "Al", "Al", "Al", "Al", "Al", "Al", "Al", "Al", "Al", "Al", "Al", "Al", "Al", "Al", "Al", "Al", "Al", "Al", "Al", "Al", "Al", "Al", "Al", "Al", "Al", "Al", "Al", "Al", "Al", "Al", "Al", "Al", "Al", "Al", "Al", "Al", "Al"], "cell": [[8.470856, -2.823619, 0.0], [2.823619, 8.470856, 0.0], [0.0, 0.0, 20.58118]], "positions": [[8.516892, 2.835387, 16.662314], [2.782389, 2.836589, 16.662314], [2.825421, 5.615974, 16.662314], [8.473259, -2.811249, 16.359196], [8.47386, 0.056002, 16.662314], [9.909725, 4.260943, 18.573908], [4.250977, 4.223141, 18.573908], [7.048304, 1.448835, 18.573908], [1.389556, 1.411033, 18.573908], [9.885068, 1.424179, 18.658242], [8.473259, -2.811249, 0.010576], [8.453695, 0.012795, 0.010576], [8.473685, 2.855552, 0.010576], [2.825596, 2.816424, 0.010576], [2.845586, 5.659181, 0.010576], [1.389556, 1.411033, 2.028423], [9.885068, 1.424179, 1.944089], [9.909725, 4.260943, 2.028423], [4.250977, 4.223141, 2.028423], [7.048304, 1.448835, 2.028423], [2.782389, 2.836589, 3.940017], [2.825421, 5.615974, 3.940017], [5.64964, 2.835988, 4.243135], [8.47386, 0.056002, 3.940017], [8.516892, 2.835387, 3.940017], [3.134082, 6.541959, 14.230607], [8.165199, -0.869983, 14.230607], [7.590907, 3.144048, 14.230607], [9.885068, 1.424179, 14.533725], [3.708374, 2.527928, 14.230607], [7.933846, 1.153654, 12.319013], [1.684737, 2.296575, 12.319013], [9.614544, 3.375401, 12.319013], [3.365435, 4.518322, 12.319013], [5.64964, 2.835988, 12.234679], [9.885068, 1.424179, 10.301166], [3.66171, 2.53772, 10.301166], [3.12429, 6.495295, 10.301166], [8.174991, -0.823319, 10.301166], [7.637571, 3.134256, 10.301166], [3.365435, 4.518322, 8.283318], [8.473259, -2.811249, 8.367652], [7.933846, 1.153654, 8.283318], [1.684737, 2.296575, 8.283318], [9.614544, 3.375401, 8.283318], [8.165199, -0.869983, 6.371724], [7.590907, 3.144048, 6.371724], [9.885068, 1.424179, 6.068606], [3.708374, 2.527928, 6.371724], [3.134082, 6.541959, 6.371724], [2.869654, 0.011768, 16.662314], [8.429627, 5.660208, 16.662314], [5.649039, -0.031263, 16.662314], [5.64964, 2.835988, 16.359196], [5.650242, 5.703239, 16.662314], [4.262487, 1.437325, 18.573908], [7.074596, -1.424096, 18.573908], [4.224685, 7.096072, 18.573908], [7.036793, 4.234651, 18.573908], [4.237831, -1.39944, 18.658242], [5.64964, 2.835988, 0.010576], [5.630077, 5.660033, 0.010576], [2.826447, 0.031933, 0.010576], [8.472833, 5.640043, 0.010576], [5.669204, 0.011943, 0.010576], [7.036793, 4.234651, 2.028423], [4.237831, -1.39944, 1.944089], [4.262487, 1.437325, 2.028423], [7.074596, -1.424096, 2.028423], [4.224685, 7.096072, 2.028423], [8.429627, 5.660208, 3.940017], [5.649039, -0.031263, 3.940017], [0.002403, 0.01237, 4.243135], [5.650242, 5.703239, 3.940017], [2.869654, 0.011768, 3.940017], [5.957701, 0.894722, 14.230607], [5.34158, 4.777254, 14.230607], [1.943669, 0.32043, 14.230607], [4.237831, -1.39944, 14.533725], [9.355611, 5.351546, 14.230607], [5.110227, 6.800892, 12.319013], [7.331974, 5.120194, 12.319013], [3.967307, 0.551783, 12.319013], [6.189053, -1.128916, 12.319013], [0.002403, 0.01237, 12.234679], [4.237831, -1.39944, 10.301166], [9.308947, 5.361338, 10.301166], [5.947909, 0.848057, 10.301166], [5.351372, 4.823919, 10.301166], [1.990334, 0.310638, 10.301166], [6.189053, -1.128916, 8.283318], [5.64964, 2.835988, 8.367652], [5.110227, 6.800892, 8.283318], [7.331974, 5.120194, 8.283318], [3.967307, 0.551783, 8.283318], [5.34158, 4.777254, 6.371724], [1.943669, 0.32043, 6.371724], [4.237831, -1.39944, 6.068606], [9.355611, 5.351546, 6.371724], [5.957701, 0.894722, 6.371724]]}}, {"cell": "Σ5(100) twist boundary with one N", "site": "interstitial, with like sites only 2.70 Å apart, 4 neighbours at 1.87 Å and the next at 3.31", "energy_from_the_grain_eV": -0.27, "k_mesh": [6, 6, 3], "energy_eV": -54422.17221352327, "stress_GPa": [[-0.6336, 0.0177, -0.0176], [0.0177, -0.7253, 0.0659], [-0.0176, 0.0659, -0.3786]], "total_site_moment_bohr_magnetons": 0.0, "start_made_by": "relaxation in the learned potential PET-OMat", "start_angstrom": {"symbols": ["Al", "Al", "Al", "Al", "Al", "Al", "Al", "Al", "Al", "Al", "Al", "Al", "Al", "Al", "Al", "Al", "Al", "Al", "Al", "Al", "Al", "Al", "Al", "Al", "Al", "Al", "Al", "Al", "Al", "Al", "Al", "Al", "Al", "Al", "Al", "Al", "Al", "Al", "Al", "Al", "Al", "Al", "Al", "Al", "Al", "Al", "Al", "Al", "Al", "Al", "Al", "Al", "Al", "Al", "Al", "Al", "Al", "Al", "Al", "Al", "Al", "Al", "Al", "Al", "Al", "Al", "Al", "Al", "Al", "Al", "Al", "Al", "Al", "Al", "Al", "Al", "Al", "Al", "Al", "Al", "Al", "Al", "Al", "Al", "Al", "Al", "Al", "Al", "Al", "Al", "Al", "Al", "Al", "Al", "Al", "Al", "Al", "Al", "Al", "Al", "N"], "cell": [[8.470856, -2.823619, 0.0], [2.823619, 8.470856, 0.0], [0.0, 0.0, 20.58118]], "positions": [[8.511781, 2.848531, 16.650936], [2.780232, 2.850234, 16.665517], [2.811884, 5.626884, 16.663637], [8.469478, -2.805004, 16.356299], [8.469376, 0.066761, 16.656092], [9.893953, 4.273393, 18.57013], [4.242213, 4.238713, 18.569356], [7.04581, 1.460312, 18.560833], [1.385571, 1.420391, 18.559298], [9.873093, 1.440993, 18.650031], [8.469433, -2.800421, -0.001626], [8.460852, 0.012675, -0.015767], [8.469366, 2.86285, 0.004608], [2.802389, 2.829241, -0.012737], [2.834143, 5.676746, -0.003505], [1.414697, 1.411803, 2.016535], [9.889147, 1.423206, 1.95996], [9.918651, 4.293096, 2.028604], [4.217988, 4.260198, 1.992994], [7.05104, 1.371894, 1.979897], [2.831753, 2.830228, 3.940758], [2.838645, 5.617995, 3.940845], [5.570886, 2.843327, 4.309245], [8.519991, 0.008371, 3.945952], [8.64334, 2.92164, 4.090006], [3.137532, 6.538457, 14.234932], [8.164575, -0.873281, 14.232687], [7.587524, 3.142915, 14.228025], [9.885009, 1.425081, 14.531632], [3.707399, 2.522563, 14.240953], [7.935965, 1.149805, 12.325013], [1.684975, 2.292714, 12.328921], [9.618615, 3.371858, 12.326519], [3.368321, 4.51327, 12.33003], [5.648348, 2.831574, 12.242124], [9.894079, 1.417326, 10.315917], [3.657605, 2.530751, 10.319691], [3.135181, 6.490874, 10.319625], [8.179953, -0.838024, 10.318606], [7.64281, 3.128309, 10.31858], [3.379693, 4.516533, 8.296339], [8.475016, -2.818457, 8.377016], [7.939686, 1.12416, 8.323657], [1.68968, 2.286866, 8.30342], [9.640727, 3.367726, 8.319976], [8.161628, -0.882083, 6.385633], [7.611802, 3.11759, 6.498486], [9.8922, 1.38522, 6.080323], [3.702356, 2.523666, 6.407904], [3.141284, 6.527075, 6.376118], [2.867691, 0.022036, 16.652297], [8.423805, 5.670303, 16.657571], [5.643024, -0.024502, 16.660675], [5.648216, 2.84261, 16.360478], [5.639904, 5.712736, 16.657391], [4.259528, 1.448648, 18.560884], [7.06986, -1.413942, 18.564297], [4.21233, 7.108088, 18.55988], [7.030495, 4.246717, 18.564302], [4.229352, -1.391785, 18.644165], [5.632874, 2.847252, -0.014468], [5.61698, 5.682014, -0.010305], [2.817432, 0.036779, -0.020016], [8.473424, 5.659939, -0.006874], [5.659998, 0.016816, -0.018039], [7.032675, 4.321262, 1.9897], [4.219927, -1.383455, 1.923272], [4.224605, 1.415765, 1.984452], [7.089432, -1.398938, 1.999591], [4.208437, 7.117082, 2.022357], [8.468357, 5.747169, 3.939577], [5.629143, -0.04835, 3.941662], [0.027234, 0.019052, 4.247249], [5.630175, 5.764859, 3.956078], [2.858695, 0.011396, 3.955421], [5.959943, 0.89322, 14.234378], [5.343109, 4.773653, 14.232623], [1.939962, 0.317435, 14.229393], [4.237646, -1.399061, 14.52858], [9.356113, 5.347624, 14.23428], [5.113936, 6.797796, 12.326711], [7.335343, 5.119001, 12.32407], [3.968392, 0.549596, 12.327699], [6.190787, -1.131603, 12.327339], [0.003764, 0.006002, 12.24177], [4.239932, -1.396745, 10.315221], [9.311223, 5.359114, 10.311505], [5.951015, 0.836551, 10.316483], [5.35519, 4.820872, 10.316624], [1.993446, 0.302795, 10.308816], [6.193171, -1.135213, 8.290141], [5.642305, 2.824382, 8.406154], [5.110927, 6.793409, 8.293455], [7.335099, 5.126367, 8.312793], [3.97699, 0.541094, 8.29398], [5.373552, 4.764997, 6.375259], [1.941739, 0.313359, 6.391173], [4.243366, -1.395314, 6.089241], [9.352068, 5.327676, 6.374414], [5.971693, 0.900561, 6.368819], [7.019983, 2.842914, 3.166586]]}, "relaxed_by_dft_angstrom": {"symbols": ["Al", "Al", "Al", "Al", "Al", "Al", "Al", "Al", "Al", "Al", "Al", "Al", "Al", "Al", "Al", "Al", "Al", "Al", "Al", "Al", "Al", "Al", "Al", "Al", "Al", "Al", "Al", "Al", "Al", "Al", "Al", "Al", "Al", "Al", "Al", "Al", "Al", "Al", "Al", "Al", "Al", "Al", "Al", "Al", "Al", "Al", "Al", "Al", "Al", "Al", "Al", "Al", "Al", "Al", "Al", "Al", "Al", "Al", "Al", "Al", "Al", "Al", "Al", "Al", "Al", "Al", "Al", "Al", "Al", "Al", "Al", "Al", "Al", "Al", "Al", "Al", "Al", "Al", "Al", "Al", "Al", "Al", "Al", "Al", "Al", "Al", "Al", "Al", "Al", "Al", "Al", "Al", "Al", "Al", "Al", "Al", "Al", "Al", "Al", "Al", "N"], "cell": [[8.470856, -2.823619, 0.0], [2.823619, 8.470856, 0.0], [0.0, 0.0, 20.58118]], "positions": [[8.523719, 2.846285, 16.654079], [2.782055, 2.845286, 16.663369], [2.822902, 5.62381, 16.657538], [8.465352, -2.807128, 16.358105], [8.469396, 0.063332, 16.654723], [9.904567, 4.278649, 18.566737], [4.24433, 4.23741, 18.57007], [7.046505, 1.457627, 18.553525], [1.387245, 1.417059, 18.559827], [9.883559, 1.435032, 18.650428], [8.463904, -2.794249, -0.00327], [8.457873, 0.021436, -0.009252], [8.471345, 2.87105, -0.010807], [2.812227, 2.827467, -0.005523], [2.838382, 5.678917, 0.000167], [1.4071, 1.416324, 2.023914], [9.900956, 1.4254, 1.957983], [9.92217, 4.308068, 2.038018], [4.21248, 4.26225, 2.009616], [7.058108, 1.39029, 1.992598], [2.821712, 2.843158, 3.940196], [2.842722, 5.632874, 3.939027], [5.566898, 2.837212, 4.347107], [8.535785, 0.030075, 3.950663], [8.631521, 2.895516, 4.058679], [3.13644, 6.540351, 14.228132], [8.165096, -0.877059, 14.231624], [7.588302, 3.140171, 14.232781], [9.88871, 1.423483, 14.53318], [3.709887, 2.522883, 14.23507], [7.937156, 1.147424, 12.329864], [1.687722, 2.293209, 12.329537], [9.617779, 3.368937, 12.327364], [3.367017, 4.513017, 12.324094], [5.650969, 2.829471, 12.243954], [9.89016, 1.416093, 10.311604], [3.659493, 2.527342, 10.3142], [3.131017, 6.489994, 10.309999], [8.175169, -0.835341, 10.314894], [7.641139, 3.127826, 10.323616], [3.374536, 4.509167, 8.290877], [8.473587, -2.819273, 8.37156], [7.93733, 1.130476, 8.31813], [1.68501, 2.284892, 8.302425], [9.633512, 3.364047, 8.309033], [8.162755, -0.881497, 6.386541], [7.605918, 3.116987, 6.484528], [9.889153, 1.410234, 6.089745], [3.68791, 2.514489, 6.406258], [3.153863, 6.527833, 6.379463], [2.872436, 0.022971, 16.6554], [8.428142, 5.672012, 16.657903], [5.643179, -0.024274, 16.663989], [5.645956, 2.8449, 16.355765], [5.644402, 5.71702, 16.656824], [4.25966, 1.442446, 18.570014], [7.075423, -1.411512, 18.561368], [4.21373, 7.109147, 18.557694], [7.03013, 4.246907, 18.551796], [4.231527, -1.392425, 18.646914], [5.642472, 2.846761, -0.020554], [5.616027, 5.677308, -0.005715], [2.822524, 0.041466, -0.012925], [8.472046, 5.657545, -0.003272], [5.66625, 0.020693, -0.004552], [7.027815, 4.320954, 1.995658], [4.220803, -1.390623, 1.932999], [4.229425, 1.417712, 2.00734], [7.087211, -1.392979, 2.021315], [4.204277, 7.126782, 2.022191], [8.459832, 5.736741, 3.931235], [5.619659, -0.051891, 3.940656], [0.018879, 0.038243, 4.252452], [5.608309, 5.769509, 3.958542], [2.851383, 0.020434, 3.943058], [5.962276, 0.890881, 14.234287], [5.339358, 4.773121, 14.233786], [1.946516, 0.316104, 14.228087], [4.239105, -1.401934, 14.534599], [9.354552, 5.34512, 14.232299], [5.114083, 6.794319, 12.326238], [7.332526, 5.114137, 12.326153], [3.96983, 0.543755, 12.327341], [6.187343, -1.136278, 12.32826], [0.002874, 0.008197, 12.242327], [4.241317, -1.404746, 10.312056], [9.311242, 5.355221, 10.311038], [5.950177, 0.83762, 10.314114], [5.352449, 4.817712, 10.312468], [1.992838, 0.301603, 10.308696], [6.192673, -1.144614, 8.286377], [5.643579, 2.823796, 8.402425], [5.117903, 6.792089, 8.291721], [7.338741, 5.118547, 8.308514], [3.976184, 0.53591, 8.293002], [5.372088, 4.758338, 6.376961], [1.94903, 0.313405, 6.386679], [4.248571, -1.402449, 6.082808], [9.35414, 5.314054, 6.363062], [5.968274, 0.895358, 6.37315], [7.000352, 2.853161, 3.150596]]}}, {"cell": "Σ5(100) twist boundary with one N", "site": "interstitial, 4 neighbours at 1.84–1.86 Å and the next at 3.36", "energy_from_the_grain_eV": -0.226, "k_mesh": [6, 6, 3], "energy_eV": -54422.12442423115, "stress_GPa": [[-0.8882, -0.0139, -0.0], [-0.0139, -0.661, -0.0], [-0.0, -0.0, -0.462]], "total_site_moment_bohr_magnetons": 0.0, "start_made_by": "relaxation in the learned potential PET-OMat", "start_angstrom": {"symbols": ["Al", "Al", "Al", "Al", "Al", "Al", "Al", "Al", "Al", "Al", "Al", "Al", "Al", "Al", "Al", "Al", "Al", "Al", "Al", "Al", "Al", "Al", "Al", "Al", "Al", "Al", "Al", "Al", "Al", "Al", "Al", "Al", "Al", "Al", "Al", "Al", "Al", "Al", "Al", "Al", "Al", "Al", "Al", "Al", "Al", "Al", "Al", "Al", "Al", "Al", "Al", "Al", "Al", "Al", "Al", "Al", "Al", "Al", "Al", "Al", "Al", "Al", "Al", "Al", "Al", "Al", "Al", "Al", "Al", "Al", "Al", "Al", "Al", "Al", "Al", "Al", "Al", "Al", "Al", "Al", "Al", "Al", "Al", "Al", "Al", "Al", "Al", "Al", "Al", "Al", "Al", "Al", "Al", "Al", "Al", "Al", "Al", "Al", "Al", "Al", "N"], "cell": [[8.470856, -2.823619, 0.0], [2.823619, 8.470856, 0.0], [0.0, 0.0, 20.58118]], "positions": [[8.461272, 2.813668, 16.67254], [2.749912, 2.803099, 16.659133], [2.648662, 5.668774, 16.5658], [8.470839, -2.778508, 16.343131], [8.459406, 0.031317, 16.666205], [9.862322, 4.277562, 18.614385], [4.245308, 4.161434, 18.636332], [7.059895, 1.431409, 18.607259], [1.381125, 1.412389, 18.596343], [9.867208, 1.407381, 18.672585], [8.470295, -2.799246, 0.036926], [8.458862, 0.014879, 0.043893], [8.466727, 2.848876, 0.055414], [2.818493, 2.814676, 0.041284], [2.831534, 5.660748, 0.055487], [1.390792, 1.412915, 2.050722], [9.891281, 1.422624, 1.972588], [9.913429, 4.264009, 2.050017], [4.253321, 4.222575, 2.052997], [7.050723, 1.451475, 2.057166], [2.781594, 2.837367, 3.959011], [2.829337, 5.616376, 3.962112], [5.651968, 2.839507, 4.254403], [8.474966, 0.060098, 3.960036], [8.523557, 2.839107, 3.957127], [3.133843, 6.548285, 14.165959], [8.166902, -0.873401, 14.224085], [7.606286, 3.142375, 14.213824], [9.877816, 1.406878, 14.521252], [3.704363, 2.53459, 14.222423], [7.932069, 1.152906, 12.307756], [1.683192, 2.294305, 12.310935], [9.610855, 3.376809, 12.297839], [3.357486, 4.510613, 12.286846], [5.651776, 2.83426, 12.220933], [9.881071, 1.425558, 10.292931], [3.661243, 2.536938, 10.292485], [3.126014, 6.499023, 10.29181], [8.177305, -0.818019, 10.293038], [7.636691, 3.136884, 10.293966], [3.365531, 4.520457, 8.284023], [8.474806, -2.807101, 8.370118], [7.935449, 1.15622, 8.283171], [1.685984, 2.301264, 8.281774], [9.615887, 3.376934, 8.284851], [8.164152, -0.869343, 6.380697], [7.591062, 3.148878, 6.380944], [9.885854, 1.427259, 6.080615], [3.712581, 2.528567, 6.380869], [3.13683, 6.547277, 6.381824], [2.905187, 0.050961, 16.659133], [8.488303, 5.687631, 16.67254], [5.66655, -0.000875, 16.666205], [5.655117, 2.80895, 16.343131], [5.830057, 5.656142, 16.5658], [4.273975, 1.441673, 18.596343], [7.066061, -1.400967, 18.607259], [4.233411, 7.163483, 18.636332], [7.087251, 4.223735, 18.614385], [4.258747, -1.376939, 18.672585], [5.65566, 2.829688, 0.036926], [5.647185, 5.66417, 0.055487], [2.836606, 0.039384, 0.041284], [8.482848, 5.652422, 0.055414], [5.667094, 0.015562, 0.043893], [7.036145, 4.237288, 2.050017], [4.234674, -1.392182, 1.972588], [4.264307, 1.441147, 2.050722], [7.075233, -1.421033, 2.057166], [4.225397, 7.102342, 2.052997], [8.426019, 5.662192, 3.957127], [5.65099, -0.029656, 3.960036], [0.003131, 0.014554, 4.254403], [5.649383, 5.70854, 3.962112], [2.873505, 0.016693, 3.959011], [5.959054, 0.903844, 14.224085], [5.344875, 4.776632, 14.165959], [1.950737, 0.319471, 14.222423], [4.24814, -1.376436, 14.521252], [9.343288, 5.358923, 14.213824], [5.121232, 6.814304, 12.286846], [7.33872, 5.124489, 12.297839], [3.971907, 0.559757, 12.310935], [6.193887, -1.122464, 12.307756], [0.003324, 0.019801, 12.220933], [4.244884, -1.395116, 10.292931], [9.312883, 5.364413, 10.293966], [5.948652, 0.84846, 10.293038], [5.352704, 4.825895, 10.29181], [1.993857, 0.317124, 10.292485], [6.190507, -1.125778, 8.283171], [5.65115, 2.837543, 8.370118], [5.113186, 6.80446, 8.284023], [7.333687, 5.124365, 8.284851], [3.969116, 0.552798, 8.281774], [5.341888, 4.77764, 6.381824], [1.942518, 0.325494, 6.380869], [4.240101, -1.396817, 6.080615], [9.358512, 5.35242, 6.380944], [5.961804, 0.899785, 6.380697], [4.239359, 5.662459, 17.526021]]}, "relaxed_by_dft_angstrom": {"symbols": ["Al", "Al", "Al", "Al", "Al", "Al", "Al", "Al", "Al", "Al", "Al", "Al", "Al", "Al", "Al", "Al", "Al", "Al", "Al", "Al", "Al", "Al", "Al", "Al", "Al", "Al", "Al", "Al", "Al", "Al", "Al", "Al", "Al", "Al", "Al", "Al", "Al", "Al", "Al", "Al", "Al", "Al", "Al", "Al", "Al", "Al", "Al", "Al", "Al", "Al", "Al", "Al", "Al", "Al", "Al", "Al", "Al", "Al", "Al", "Al", "Al", "Al", "Al", "Al", "Al", "Al", "Al", "Al", "Al", "Al", "Al", "Al", "Al", "Al", "Al", "Al", "Al", "Al", "Al", "Al", "Al", "Al", "Al", "Al", "Al", "Al", "Al", "Al", "Al", "Al", "Al", "Al", "Al", "Al", "Al", "Al", "Al", "Al", "Al", "Al", "N"], "cell": [[8.470856, -2.823619, 0.0], [2.823619, 8.470856, 0.0], [0.0, 0.0, 20.58118]], "positions": [[8.467065, 2.826358, 16.674136], [2.733775, 2.78771, 16.660935], [2.655376, 5.633705, 16.578527], [8.45266, -2.776803, 16.338886], [8.448539, 0.044292, 16.662542], [9.870189, 4.281698, 18.597017], [4.246635, 4.155643, 18.608794], [7.05898, 1.441463, 18.59795], [1.373957, 1.404221, 18.584827], [9.85836, 1.397234, 18.671101], [8.46919, -2.812639, 0.031694], [8.457019, 0.008047, 0.042808], [8.470084, 2.853387, 0.043226], [2.823554, 2.817644, 0.033895], [2.84298, 5.659988, 0.057206], [1.388826, 1.408141, 2.047778], [9.888158, 1.421057, 1.965667], [9.909083, 4.266105, 2.049609], [4.255751, 4.220957, 2.065429], [7.052978, 1.451801, 2.052958], [2.776634, 2.833252, 3.956679], [2.823723, 5.614648, 3.961511], [5.650121, 2.840401, 4.258231], [8.475906, 0.057447, 3.955413], [8.521439, 2.838887, 3.957577], [3.125463, 6.54554, 14.178405], [8.161713, -0.871778, 14.219251], [7.610467, 3.140761, 14.213337], [9.880781, 1.402313, 14.519517], [3.715052, 2.534099, 14.2334], [7.936979, 1.153131, 12.31017], [1.687013, 2.293532, 12.319543], [9.6148, 3.372575, 12.308], [3.364047, 4.513107, 12.300711], [5.653194, 2.835628, 12.225549], [9.886994, 1.424775, 10.298886], [3.661576, 2.537572, 10.297922], [3.129004, 6.498267, 10.293436], [8.176353, -0.820047, 10.295554], [7.638152, 3.139512, 10.300199], [3.366757, 4.518784, 8.285279], [8.475131, -2.807655, 8.371079], [7.938218, 1.157123, 8.286729], [1.686749, 2.300227, 8.283092], [9.617467, 3.376144, 8.288262], [8.164441, -0.869211, 6.380641], [7.593764, 3.149067, 6.385171], [9.8855, 1.423879, 6.080073], [3.713463, 2.529145, 6.379705], [3.137696, 6.542234, 6.384081], [2.921324, 0.066351, 16.660935], [8.482509, 5.67494, 16.674136], [5.677416, -0.01385, 16.662542], [5.673296, 2.807245, 16.338886], [5.823342, 5.691212, 16.578527], [4.281142, 1.44984, 18.584827], [7.066975, -1.411021, 18.59795], [4.232084, 7.169274, 18.608794], [7.079385, 4.2196, 18.597017], [4.267596, -1.366792, 18.671101], [5.656765, 2.843081, 0.031694], [5.635738, 5.664929, 0.057206], [2.831545, 0.036417, 0.033895], [8.479491, 5.647911, 0.043226], [5.668936, 0.022395, 0.042808], [7.040491, 4.235193, 2.049609], [4.237797, -1.390615, 1.965667], [4.266273, 1.44592, 2.047778], [7.072977, -1.421359, 2.052958], [4.222967, 7.10396, 2.065429], [8.428136, 5.662411, 3.957577], [5.65005, -0.027005, 3.955413], [0.004979, 0.01366, 4.258231], [5.654996, 5.710269, 3.961511], [2.878465, 0.020809, 3.956679], [5.964243, 0.90222, 14.219251], [5.353256, 4.779377, 14.178405], [1.940047, 0.319962, 14.2334], [4.245174, -1.371871, 14.519517], [9.339107, 5.360537, 14.213337], [5.114671, 6.81181, 12.300711], [7.334775, 5.128723, 12.308], [3.968086, 0.560529, 12.319543], [6.188977, -1.122689, 12.31017], [0.001906, 0.018433, 12.225549], [4.238962, -1.394333, 10.298886], [9.311422, 5.361786, 10.300199], [5.949602, 0.850489, 10.295554], [5.349714, 4.82665, 10.293436], [1.993523, 0.316489, 10.297922], [6.187737, -1.126681, 8.286729], [5.650825, 2.838097, 8.371079], [5.111961, 6.806133, 8.285279], [7.332108, 5.125154, 8.288262], [3.96835, 0.553834, 8.283092], [5.341023, 4.782683, 6.384081], [1.941636, 0.324916, 6.379705], [4.240455, -1.393437, 6.080073], [9.35581, 5.352231, 6.385171], [5.961515, 0.899653, 6.380641], [4.239359, 5.662459, 17.516967]]}}, {"cell": "Σ5(100) twist boundary with one N", "site": "interstitial, with like sites only 2.08 Å apart, 4 neighbours at 1.84–1.87 Å and the next at 3.30", "energy_from_the_grain_eV": -0.189, "k_mesh": [6, 6, 3], "energy_eV": -54422.088052398205, "stress_GPa": [[-0.7123, 0.004, -0.0538], [0.004, -0.8106, 0.0477], [-0.0538, 0.0477, -0.4458]], "total_site_moment_bohr_magnetons": 0.0, "start_made_by": "relaxation in the learned potential PET-OMat", "start_angstrom": {"symbols": ["Al", "Al", "Al", "Al", "Al", "Al", "Al", "Al", "Al", "Al", "Al", "Al", "Al", "Al", "Al", "Al", "Al", "Al", "Al", "Al", "Al", "Al", "Al", "Al", "Al", "Al", "Al", "Al", "Al", "Al", "Al", "Al", "Al", "Al", "Al", "Al", "Al", "Al", "Al", "Al", "Al", "Al", "Al", "Al", "Al", "Al", "Al", "Al", "Al", "Al", "Al", "Al", "Al", "Al", "Al", "Al", "Al", "Al", "Al", "Al", "Al", "Al", "Al", "Al", "Al", "Al", "Al", "Al", "Al", "Al", "Al", "Al", "Al", "Al", "Al", "Al", "Al", "Al", "Al", "Al", "Al", "Al", "Al", "Al", "Al", "Al", "Al", "Al", "Al", "Al", "Al", "Al", "Al", "Al", "Al", "Al", "Al", "Al", "Al", "Al", "N"], "cell": [[8.470856, -2.823619, 0.0], [2.823619, 8.470856, 0.0], [0.0, 0.0, 20.58118]], "positions": [[8.516432, 2.848502, 16.648904], [2.776258, 2.846769, 16.654823], [2.819551, 5.625271, 16.656246], [8.472264, -2.802603, 16.356738], [8.467732, 0.069101, 16.648328], [9.908711, 4.272199, 18.566132], [4.242506, 4.2394, 18.557876], [7.040426, 1.462671, 18.555641], [1.38562, 1.42782, 18.559954], [9.882462, 1.441236, 18.63963], [8.480701, -2.809044, -0.003484], [8.451247, 0.018927, -0.026776], [8.469198, 2.884778, -0.020176], [2.817445, 2.831252, -0.010852], [2.843526, 5.675529, 0.001781], [1.412101, 1.399049, 2.009078], [9.91936, 1.442052, 1.929963], [9.935326, 4.304462, 2.025574], [4.239134, 4.233705, 2.021476], [6.938625, 1.478698, 1.950207], [2.817101, 2.812146, 3.973551], [2.882831, 5.624843, 3.975389], [5.627262, 2.877426, 4.254455], [8.512979, -0.096606, 4.020629], [8.626149, 3.006469, 4.098315], [3.139719, 6.539907, 14.229973], [8.166376, -0.873262, 14.229952], [7.588931, 3.142498, 14.226496], [9.887613, 1.425157, 14.525719], [3.709874, 2.522945, 14.231934], [7.937209, 1.150098, 12.325489], [1.688492, 2.292805, 12.324297], [9.618605, 3.373643, 12.325289], [3.370254, 4.514389, 12.323714], [5.650523, 2.830095, 12.238673], [9.893159, 1.419835, 10.320232], [3.664889, 2.530516, 10.312608], [3.132533, 6.487324, 10.313962], [8.180017, -0.833155, 10.316072], [7.642006, 3.131046, 10.318551], [3.377394, 4.513877, 8.299865], [8.478727, -2.823355, 8.387423], [7.935717, 1.136296, 8.329601], [1.701755, 2.28359, 8.310971], [9.621557, 3.372581, 8.313795], [8.180574, -0.884443, 6.433373], [7.584296, 3.104658, 6.438374], [9.941301, 1.405673, 6.162407], [3.744847, 2.515006, 6.399805], [3.144768, 6.553218, 6.407997], [2.869059, 0.022695, 16.650679], [8.426027, 5.668229, 16.660549], [5.642728, -0.025198, 16.660635], [5.646385, 2.844849, 16.353626], [5.643833, 5.71432, 16.648273], [4.255238, 1.450814, 18.561291], [7.074121, -1.41118, 18.564862], [4.218811, 7.11114, 18.557478], [7.029306, 4.243063, 18.558276], [4.228536, -1.393914, 18.640601], [5.624557, 2.86404, -0.018555], [5.620955, 5.670844, -0.011845], [2.82626, 0.044498, -0.01618], [8.474048, 5.66733, -0.017751], [5.656105, 0.019154, -0.016182], [7.025473, 4.288697, 2.004816], [4.219958, -1.398662, 1.922377], [4.229281, 1.441212, 2.009121], [7.059826, -1.414947, 2.00917], [4.240147, 7.103174, 2.018046], [8.422715, 5.705056, 3.930428], [5.602865, -0.026748, 3.930345], [0.00226, -0.021939, 4.251127], [5.646431, 5.709459, 3.949119], [2.868515, -0.007408, 3.941753], [5.960719, 0.892197, 14.233201], [5.343327, 4.773328, 14.227022], [1.942212, 0.318671, 14.226854], [4.238079, -1.399832, 14.52699], [9.356975, 5.347383, 14.235915], [5.114692, 6.798039, 12.322592], [7.335812, 5.118343, 12.323886], [3.970664, 0.547387, 12.325364], [6.191732, -1.133142, 12.326596], [0.004618, 0.007011, 12.241483], [4.244787, -1.404702, 10.311576], [9.312776, 5.357445, 10.314781], [5.949511, 0.836899, 10.314516], [5.359685, 4.81926, 10.311411], [1.997014, 0.3008, 10.313096], [6.187951, -1.144709, 8.291218], [5.650898, 2.823105, 8.391017], [5.12055, 6.796971, 8.297118], [7.33848, 5.112433, 8.295598], [3.97706, 0.538681, 8.292712], [5.351328, 4.779116, 6.387541], [1.957645, 0.323951, 6.377285], [4.235125, -1.402176, 6.072255], [9.347889, 5.332223, 6.368881], [5.978723, 0.873229, 6.36701], [8.425356, 1.486542, 3.062633]]}, "relaxed_by_dft_angstrom": {"symbols": ["Al", "Al", "Al", "Al", "Al", "Al", "Al", "Al", "Al", "Al", "Al", "Al", "Al", "Al", "Al", "Al", "Al", "Al", "Al", "Al", "Al", "Al", "Al", "Al", "Al", "Al", "Al", "Al", "Al", "Al", "Al", "Al", "Al", "Al", "Al", "Al", "Al", "Al", "Al", "Al", "Al", "Al", "Al", "Al", "Al", "Al", "Al", "Al", "Al", "Al", "Al", "Al", "Al", "Al", "Al", "Al", "Al", "Al", "Al", "Al", "Al", "Al", "Al", "Al", "Al", "Al", "Al", "Al", "Al", "Al", "Al", "Al", "Al", "Al", "Al", "Al", "Al", "Al", "Al", "Al", "Al", "Al", "Al", "Al", "Al", "Al", "Al", "Al", "Al", "Al", "Al", "Al", "Al", "Al", "Al", "Al", "Al", "Al", "Al", "Al", "N"], "cell": [[8.470856, -2.823619, 0.0], [2.823619, 8.470856, 0.0], [0.0, 0.0, 20.58118]], "positions": [[8.51778, 2.850856, 16.651297], [2.781009, 2.845827, 16.654726], [2.825156, 5.625282, 16.656428], [8.471321, -2.803423, 16.35035], [8.469489, 0.065101, 16.648094], [9.910186, 4.278872, 18.561531], [4.246997, 4.238305, 18.55715], [7.040179, 1.462788, 18.547265], [1.389193, 1.421841, 18.556726], [9.887314, 1.438717, 18.632467], [8.474058, -2.802355, -0.009373], [8.448061, 0.023428, -0.032059], [8.473278, 2.880125, -0.026366], [2.818009, 2.831601, -0.002451], [2.838655, 5.676783, 0.002164], [1.406673, 1.397389, 2.019796], [9.911247, 1.442402, 1.934449], [9.943894, 4.312999, 2.034043], [4.232021, 4.23632, 2.02117], [6.940314, 1.469593, 1.96735], [2.808956, 2.814586, 3.956386], [2.888389, 5.637944, 3.960012], [5.605398, 2.889799, 4.262758], [8.478224, -0.099305, 3.998246], [8.619361, 3.018517, 4.082817], [3.135741, 6.539417, 14.225476], [8.168457, -0.87503, 14.227787], [7.593431, 3.141435, 14.225994], [9.886046, 1.420014, 14.528044], [3.712484, 2.517234, 14.232999], [7.94082, 1.149347, 12.324638], [1.689951, 2.292231, 12.324359], [9.617218, 3.369914, 12.32362], [3.368714, 4.511738, 12.32745], [5.653558, 2.828689, 12.243079], [9.893159, 1.420198, 10.318277], [3.66752, 2.528337, 10.316153], [3.13329, 6.487907, 10.31274], [8.179464, -0.83237, 10.316542], [7.639981, 3.130004, 10.314386], [3.378724, 4.509437, 8.303712], [8.478675, -2.820774, 8.386528], [7.940597, 1.143063, 8.32393], [1.698894, 2.288615, 8.31027], [9.62475, 3.37025, 8.307418], [8.18444, -0.876346, 6.4257], [7.5874, 3.112013, 6.434719], [9.941116, 1.411002, 6.141642], [3.735856, 2.510895, 6.394356], [3.152212, 6.549535, 6.403013], [2.869262, 0.028093, 16.649278], [8.425637, 5.669469, 16.654137], [5.641444, -0.024862, 16.658407], [5.645921, 2.84632, 16.358534], [5.647541, 5.713745, 16.651586], [4.259768, 1.451971, 18.564704], [7.071547, -1.41368, 18.561264], [4.221338, 7.112352, 18.556958], [7.029712, 4.245684, 18.560703], [4.228467, -1.393142, 18.642643], [5.643709, 2.85662, -0.008355], [5.616922, 5.666888, -0.013374], [2.824969, 0.049209, -0.012559], [8.465571, 5.660605, -0.007891], [5.66055, 0.016816, -0.010148], [7.003931, 4.285362, 2.025536], [4.214098, -1.400644, 1.92946], [4.245085, 1.444261, 2.022993], [7.051339, -1.436324, 2.020186], [4.236249, 7.119215, 2.021598], [8.417913, 5.696043, 3.930176], [5.596181, -0.045479, 3.931703], [0.008941, -0.032989, 4.272977], [5.639088, 5.725177, 3.952898], [2.870215, 0.006707, 3.947412], [5.970021, 0.891034, 14.231985], [5.340468, 4.771965, 14.229001], [1.944122, 0.315777, 14.222146], [4.244487, -1.401769, 14.527404], [9.358527, 5.34514, 14.22862], [5.115315, 6.795737, 12.325426], [7.333998, 5.117229, 12.325245], [3.974992, 0.543588, 12.328485], [6.19278, -1.135399, 12.324566], [0.004474, 0.005462, 12.235706], [4.244124, -1.407303, 10.309119], [9.309669, 5.354618, 10.307636], [5.953635, 0.838293, 10.313143], [5.35663, 4.815915, 10.31261], [1.999504, 0.303211, 10.311022], [6.192203, -1.138203, 8.288605], [5.64977, 2.823718, 8.385479], [5.120606, 6.794844, 8.299475], [7.337338, 5.11688, 8.289627], [3.982521, 0.540942, 8.292904], [5.343764, 4.780894, 6.389966], [1.965512, 0.317776, 6.393445], [4.250488, -1.406555, 6.080487], [9.357674, 5.334494, 6.368717], [5.98684, 0.877309, 6.36265], [8.42061, 1.488265, 3.068485]]}}, {"cell": "Σ5(100) twist boundary with one N", "site": "in place of one Al, 1.6 Å from site 1, with like sites only 2.62 Å apart, 4 neighbours at 1.86–1.89 Å and the next at 3.24", "energy_from_the_grain_eV": 0.208, "k_mesh": [6, 6, 3], "energy_eV": -53881.28923868159, "stress_GPa": [[-0.3278, -0.0054, -0.2168], [-0.0054, -0.2792, -0.0964], [-0.2168, -0.0964, 0.3447]], "total_site_moment_bohr_magnetons": 0.0, "start_made_by": "relaxation in the learned potential PET-OMat", "start_angstrom": {"symbols": ["Al", "Al", "Al", "Al", "Al", "Al", "Al", "Al", "Al", "Al", "Al", "Al", "Al", "Al", "Al", "Al", "Al", "Al", "Al", "Al", "Al", "Al", "Al", "Al", "Al", "Al", "Al", "Al", "Al", "Al", "Al", "Al", "Al", "Al", "Al", "Al", "Al", "Al", "Al", "Al", "Al", "Al", "Al", "Al", "Al", "Al", "N", "Al", "Al", "Al", "Al", "Al", "Al", "Al", "Al", "Al", "Al", "Al", "Al", "Al", "Al", "Al", "Al", "Al", "Al", "Al", "Al", "Al", "Al", "Al", "Al", "Al", "Al", "Al", "Al", "Al", "Al", "Al", "Al", "Al", "Al", "Al", "Al", "Al", "Al", "Al", "Al", "Al", "Al", "Al", "Al", "Al", "Al", "Al", "Al", "Al", "Al", "Al", "Al", "Al"], "cell": [[8.470856, -2.823619, 0.0], [2.823619, 8.470856, 0.0], [0.0, 0.0, 20.58118]], "positions": [[8.45436, 2.819542, 16.659659], [2.718298, 2.819885, 16.620378], [2.746463, 5.620917, 16.652504], [8.438702, -2.795268, 16.346858], [8.393423, 0.056199, 16.633412], [9.825453, 4.261447, 18.560735], [4.165876, 4.219096, 18.552762], [6.964292, 1.442261, 18.567475], [1.309986, 1.41093, 18.560789], [9.801823, 1.409541, 18.643359], [8.380121, -2.823738, 0.002421], [8.352923, -0.00851, -0.000815], [8.365524, 2.848656, -0.011062], [2.717269, 2.815217, 0.009832], [2.74841, 5.6466, -0.011461], [1.289139, 1.425436, 2.032687], [9.73854, 1.441623, 1.949643], [9.74628, 4.235197, 2.000103], [4.122778, 4.239776, 2.018975], [6.958911, 1.46308, 2.027888], [2.706388, 2.835042, 3.920192], [2.574822, 5.656874, 3.902556], [5.635696, 2.805884, 4.159426], [8.375378, 0.197366, 3.970606], [7.749577, 3.332163, 5.889656], [3.198133, 6.550107, 14.230595], [8.237759, -0.855306, 14.186269], [7.64676, 3.170417, 14.204833], [9.902017, 1.451805, 14.49881], [3.75709, 2.564522, 14.203412], [7.99903, 1.179405, 12.287364], [1.75657, 2.329316, 12.278937], [9.684556, 3.402198, 12.290828], [3.43547, 4.545544, 12.280044], [5.730731, 2.847223, 12.207827], [9.961636, 1.459419, 10.251183], [3.761176, 2.558774, 10.270466], [3.216677, 6.517967, 10.277285], [8.260602, -0.803139, 10.277458], [7.722702, 3.152681, 10.248487], [3.501167, 4.543509, 8.261814], [8.581962, -2.81158, 8.348699], [7.968414, 1.164383, 8.235894], [1.784488, 2.281422, 8.289407], [9.741501, 3.461453, 8.225142], [8.276015, -0.874482, 6.357034], [8.840041, 2.313636, 6.987961], [10.108817, 1.337673, 6.083572], [3.797607, 2.520173, 6.31868], [3.308858, 6.551753, 6.26273], [2.803069, -0.004379, 16.663707], [8.36596, 5.648084, 16.624428], [5.568236, -0.025151, 16.661485], [5.61632, 2.853177, 16.340971], [5.569318, 5.703909, 16.634284], [4.176357, 1.435045, 18.569441], [6.990952, -1.428833, 18.559625], [4.14204, 7.092217, 18.56996], [6.954454, 4.23425, 18.551412], [4.153012, -1.41256, 18.647008], [5.546108, 2.842311, -0.01277], [5.540689, 5.646256, 0.006213], [2.734892, 0.020847, 0.013864], [8.378301, 5.641919, -0.010772], [5.573995, 0.011199, 0.015427], [6.932078, 4.211805, 2.048363], [4.140894, -1.444503, 1.946035], [4.16611, 1.431644, 2.002301], [6.985921, -1.449838, 2.037], [4.104302, 7.094843, 2.010641], [8.331778, 5.489409, 3.99495], [5.5622, -0.099168, 3.892323], [-0.037816, 0.081229, 4.179269], [5.476553, 5.702549, 3.951503], [2.805983, -0.016393, 3.894918], [6.028632, 0.904684, 14.240407], [5.415648, 4.789263, 14.183836], [1.996006, 0.350319, 14.208062], [4.254634, -1.372206, 14.509665], [9.402757, 5.381238, 14.212034], [5.178921, 6.821401, 12.298385], [7.411552, 5.13659, 12.277719], [4.041697, 0.578302, 12.307756], [6.259255, -1.104316, 12.295861], [0.073362, 0.025987, 12.215027], [4.315347, -1.384774, 10.276918], [9.398009, 5.393601, 10.27454], [6.01576, 0.865178, 10.286446], [5.44368, 4.836813, 10.27706], [2.078465, 0.327228, 10.294422], [6.274373, -1.071804, 8.280017], [5.744079, 2.836553, 8.298697], [5.218876, 6.80607, 8.256209], [7.446022, 5.140822, 8.238333], [4.037365, 0.574401, 8.254627], [5.484242, 4.746541, 6.364136], [2.016762, 0.32312, 6.345694], [4.261794, -1.358882, 6.054187], [9.472519, 5.494646, 6.345688], [6.018551, 0.885961, 6.273864]]}, "relaxed_by_dft_angstrom": {"symbols": ["Al", "Al", "Al", "Al", "Al", "Al", "Al", "Al", "Al", "Al", "Al", "Al", "Al", "Al", "Al", "Al", "Al", "Al", "Al", "Al", "Al", "Al", "Al", "Al", "Al", "Al", "Al", "Al", "Al", "Al", "Al", "Al", "Al", "Al", "Al", "Al", "Al", "Al", "Al", "Al", "Al", "Al", "Al", "Al", "Al", "Al", "N", "Al", "Al", "Al", "Al", "Al", "Al", "Al", "Al", "Al", "Al", "Al", "Al", "Al", "Al", "Al", "Al", "Al", "Al", "Al", "Al", "Al", "Al", "Al", "Al", "Al", "Al", "Al", "Al", "Al", "Al", "Al", "Al", "Al", "Al", "Al", "Al", "Al", "Al", "Al", "Al", "Al", "Al", "Al", "Al", "Al", "Al", "Al", "Al", "Al", "Al", "Al", "Al", "Al"], "cell": [[8.470856, -2.823619, 0.0], [2.823619, 8.470856, 0.0], [0.0, 0.0, 20.58118]], "positions": [[8.449892, 2.823412, 16.65277], [2.71913, 2.827315, 16.62568], [2.7486, 5.622747, 16.646988], [8.424805, -2.797871, 16.347507], [8.391103, 0.060312, 16.630158], [9.827915, 4.260885, 18.554704], [4.169178, 4.218674, 18.556934], [6.965276, 1.441659, 18.563027], [1.308374, 1.409918, 18.559731], [9.805142, 1.41324, 18.634995], [8.378543, -2.826613, 0.007423], [8.360948, -0.002145, -0.004135], [8.382056, 2.847367, -0.012621], [2.725116, 2.814014, 0.006104], [2.755375, 5.646876, -0.009567], [1.296116, 1.417216, 2.024391], [9.760309, 1.436948, 1.951181], [9.767096, 4.227403, 2.025529], [4.143315, 4.221817, 2.023917], [6.977026, 1.453205, 2.029724], [2.728649, 2.814806, 3.912413], [2.620844, 5.629857, 3.897686], [5.638684, 2.813845, 4.179202], [8.392321, 0.158515, 3.938683], [7.683364, 3.35518, 5.961066], [3.198881, 6.554768, 14.227551], [8.236761, -0.857673, 14.184496], [7.642314, 3.171725, 14.199713], [9.91585, 1.447019, 14.504153], [3.758076, 2.551174, 14.211709], [8.002076, 1.173474, 12.29464], [1.754857, 2.318451, 12.2812], [9.685484, 3.398417, 12.300387], [3.434347, 4.53897, 12.291498], [5.720845, 2.847671, 12.211392], [9.956245, 1.454434, 10.264238], [3.748707, 2.55855, 10.273853], [3.206534, 6.511894, 10.273387], [8.250783, -0.799504, 10.27303], [7.720577, 3.157736, 10.265144], [3.489192, 4.545448, 8.258943], [8.564959, -2.814554, 8.337087], [7.978614, 1.176673, 8.223722], [1.772085, 2.283591, 8.277282], [9.724412, 3.451105, 8.217132], [8.26724, -0.877576, 6.345983], [8.841851, 2.320967, 6.990233], [10.092593, 1.331396, 6.029163], [3.786585, 2.535194, 6.327933], [3.30361, 6.56042, 6.266473], [2.796656, 0.004656, 16.661631], [8.36491, 5.650714, 16.622692], [5.568263, -0.025335, 16.656555], [5.604308, 2.84878, 16.346504], [5.56831, 5.708687, 16.642618], [4.180241, 1.434523, 18.568408], [6.993933, -1.429222, 18.556446], [4.139771, 7.091225, 18.568679], [6.957551, 4.233372, 18.552327], [4.158345, -1.411501, 18.646959], [5.558386, 2.83495, -0.00753], [5.547896, 5.643795, 0.00672], [2.741811, 0.020605, 0.00565], [8.385417, 5.633453, -0.008323], [5.589986, 0.007218, 0.009697], [6.946606, 4.200996, 2.042815], [4.152682, -1.442511, 1.945599], [4.189464, 1.420515, 2.004382], [6.986312, -1.458019, 2.035973], [4.114328, 7.09339, 2.008991], [8.315534, 5.484312, 3.993181], [5.577805, -0.102165, 3.9038], [-0.053178, 0.04975, 4.196775], [5.496693, 5.711401, 3.939531], [2.801564, -0.003949, 3.887923], [6.031549, 0.901415, 14.235929], [5.408299, 4.788845, 14.195116], [1.993428, 0.347675, 14.202189], [4.268716, -1.379963, 14.50563], [9.403051, 5.37708, 14.211176], [5.180296, 6.817476, 12.299627], [7.407663, 5.143464, 12.2849], [4.038311, 0.573599, 12.306498], [6.25584, -1.103859, 12.30032], [0.069916, 0.022623, 12.212297], [4.319603, -1.381317, 10.281285], [9.390561, 5.387891, 10.270434], [6.020491, 0.871746, 10.279743], [5.437051, 4.842136, 10.275153], [2.070659, 0.329783, 10.290288], [6.2767, -1.063219, 8.259928], [5.726782, 2.853809, 8.304542], [5.211005, 6.822901, 8.258613], [7.429181, 5.172786, 8.234837], [4.035199, 0.580662, 8.25031], [5.44602, 4.782562, 6.370232], [2.020606, 0.334905, 6.346864], [4.272849, -1.339274, 6.051877], [9.454866, 5.487857, 6.348668], [6.005331, 0.921119, 6.286195]]}}], "run_times": ["r²SCAN equation of state in the DFT code (1 atoms): 5 s on 16 vCPUs (AMD EPYC).", "vibrations with the learned potential PET-OMat (108 atoms): 67 s on 16 vCPUs (Intel Xeon).", "search for sites, and vibrations, with the learned potential PET-OMat, 4 runs (88 to 108 atoms): 138 to 351 s each on 16 vCPUs (AMD EPYC, Intel Xeon).", "r²SCAN relaxation, 15 runs (88 to 109 atoms): 35 to 449 s each on 16 vCPUs (AMD EPYC, Intel Xeon).", "search for the boundary's structure with the learned potential PET-OMat, 3 runs (88 to 100 atoms): 37 to 52 s each on 16 vCPUs (Intel Xeon)."]}